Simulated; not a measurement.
{"material": "Li in Co at 450 K", "family": "solutes at the grain boundaries of liners, plugs and other chip metals", "design": {"metal": "Co", "solute": "Li", "kelvin": 450}, "subject": "A solute's segregation to high-angle grain boundaries of a metal", "method": "The DFT code: r²SCAN with PAW at 420 eV and Gaussian smearing of 0.2 eV, extrapolated to none, with spin where the host is Co, and a starting spin on solutes that may keep one. One solute lies in a crystal of 96 to 128 atoms, or at one of three high-angle boundaries in a periodic bicrystal of 80 to 112. The learned potential PET-OMat (or PET-MAD, for Ti, and for O and F in Co, Mo and W) picks up to four sites at each, and DFT relaxes them. The boundaries' widths, the harmonic vibrations and the thermal expansion come from such a potential. White and Coghlan's isotherm combines the sites. Each energy is corrected, from DFT's stress, for the strain that the cell would release if the grain could swell or the boundary widen. The boundary's stiffness is the potential's.", "check_against_measurements": {"summary": "No usable free energy of one solute was found measured in any of these metals, so the checks are on others. On fourteen pairs in Cu, Ni, Al, Pt and Nb, the change between two solutes was 0.28 eV off, against 0.46 for predicting no change, and on ten in Fe it was 0.55 against 0.35, mostly since P and S were 1.1 and 0.7 eV too strong, with nearly every large change in the right direction. The measured values were about 0.6 of ours, so the error grows with the strength. Four pairs in hcp metals were checked, which is too few for a verdict. Ca and Y in Mg (−0.37 and −0.25 eV) were near the −0.32 and −0.27 that we derived from single boundaries' profiles (Mouhib 2024, whose own value from the peak is about −0.16, and Robson 2016). Co and Cr in Zr were too strong by 1.2 and 0.5 eV, against tracer diffusion's −0.07 and 0 (Corvalán Moya 2007), and the cause is unchecked. In an as-grown Ru film, which needn't be at equilibrium, one impurity that segregates in our calculation wasn't enriched at the boundaries (Wang and co-workers). Nothing checks the deepest site or the added volume, and the clean boundaries' energies, which the reports print, failed a check against hot metals, by threefold in W and Mo.", "properties": {"free energy of segregation to the boundaries": {"bar": "unchecked", "least_change_taken_as_resolved": "0.7 eV"}}, "failed": {"a clean boundary's energy": "an error in a change of 0.60 in the logarithm, against a bar of 0.30 and 0.50 for predicting no change"}}, "limits": "Three ordered boundaries stand for a polycrystal's. The sites fill independently, so solutes neither attract nor repel one another, beyond their own images 5 to 10 Å away. Whether the solute would dissolve or precipitate isn't tested. A site is set aside if the boundary rebuilds around it and stays so without the solute. In the small cell one grain can slide about 1 Å towards a solute. Such sites are kept, and their number is rough. A solute with no preference comes out near −0.05 eV, since the sites that are counted can make several monolayers. The boundaries in Ti, hcp Co and Au include twins or other boundaries of low energy, since some that are more general rebuild in the potential. r²SCAN in the DFT code gives hcp Co a fault of −75 mJ/m², against a measured 27 (Korner 1983), and magnetises Pd, which is held nonmagnetic here. The causes are unchecked. A solute with spin starts from one state in each cell, and no lower one is sought. In test cells of non-magnetic metals, of which only Cu's had a grain boundary, other starts lowered none by more than 0.13 eV, except Co in Au (0.7 eV). At the twist boundaries of Ti and hcp Co, the k-mesh lacks some of the cell's symmetry along its long axis, which the DFT code may warn of. The effect wasn't measured.", "values": [{"property": "volume that one dissolved atom adds", "value": -0.051, "unit": "Å³"}, {"property": "free energy of segregation to the boundaries", "value": -0.244, "unit": "eV"}, {"property": "segregation energy at the deepest site that was calculated", "value": -0.508, "unit": "eV"}], "free_energy_of_segregation_eV_by_kelvin": {"400": -0.244, "500": -0.245, "600": -0.248, "700": -0.253, "800": -0.259, "900": -0.266}, "report": "Co is fcc here, with a = 3.514 Å and a bulk modulus of 210 GPa, and is ferromagnetic, with 1.95 µB an atom.\nIn the grain, Li (in place of one Co, 12 neighbours at 2.50 Å and the next at 3.50) changes the volume by -0.05 Å³, or -0% of one Co atom's. The learned potential PET-OMat relaxed that cell, and r²SCAN relaxed it further.\nThe energy to move one Li from the grain to each site, without vibrations, so that a negative one attracts it. The learned potential PET-OMat picked and first relaxed these sites, and r²SCAN in the DFT code relaxed them further wherever its forces asked for that. A site's number names a place in that clean boundary, and is the same for every solute in this metal. Its count can take in other sites that are nearly alike.\n  Σ5(210) tilt, clean 1.48 J/m² at 0 K:\n    -0.30 eV, counted as 7.2 sites/nm² (in place of one Co, 0.0 Å from site 3, 12 neighbours at 2.59–2.68 Å and the next at 3.43)\n    -0.22 eV, counted as 14.5 sites/nm² (in place of one Co, 0.2 Å from site 2, 11 neighbours at 2.41–2.80 Å and the next at 3.09)\n    -0.03 eV, counted as 7.2 sites/nm² (interstitial, 11 neighbours at 2.16–2.86 Å and the next at 3.38)\n    +0.01 eV, counted as 14.5 sites/nm² (in place of one Co, 0.0 Å from site 5, 12 neighbours at 2.36–2.60 Å and the next at 3.41)\n  Σ5(310) tilt, clean 1.42 J/m² at 0 K:\n    -0.51 eV, counted as 5.1 sites/nm² (in place of one Co, 0.1 Å from site 2, 14 neighbours at 2.57–2.81 Å and the next at 3.46)\n    -0.12 eV, counted as 10.2 sites/nm² (in place of one Co, 0.1 Å from site 5, 12 neighbours at 2.36–2.95 Å and the next at 3.47)\n    -0.07 eV, counted as 10.2 sites/nm² (in place of one Co, 0.1 Å from site 3, with like sites only 2.21 Å apart, 10 neighbours at 2.22–2.63 Å and the next at 3.34)\n    +0.11 eV, counted as 5.1 sites/nm² (interstitial, 11 neighbours at 2.21–2.67 Å and the next at 3.57)\n  Σ5(100) twist, clean 1.22 J/m² at 0 K:\n    -0.21 eV, counted as 6.5 sites/nm² (in place of one Co, with the grains slid, 12 neighbours at 2.58–2.61 Å and the next at 3.42)\n    -0.06 eV, counted as 3.2 sites/nm² (in place of one Co, with the grains slid, 12 neighbours at 2.45–2.53 Å and the next at 3.29)\nTo the three boundaries together, at 450 K and a quarter of a monolayer, the free energy of segregation is -0.24 eV. It would be -0.23 without the vibrations and thermal expansion, which are the learned potential's, on the structures that it relaxed.", "cells": [{"cell": "clean grain", "dft_version": "0.2.0", "k_mesh": [6, 6, 6], "energy_eV": -554207.6411889852, "stress_GPa": [[0.1289, 0.0, -0.0], [0.0, 0.1289, 0.0], [-0.0, 0.0, 0.1289]], "total_site_moment_bohr_magnetons": 210.28, "start_made_by": "the ideal lattice", "start_angstrom": {"symbols": ["Co", "Co", "Co", "Co", "Co", "Co", "Co", "Co", "Co", "Co", "Co", "Co", "Co", "Co", "Co", "Co", "Co", "Co", "Co", "Co", "Co", "Co", "Co", "Co", "Co", "Co", "Co", "Co", "Co", "Co", "Co", "Co", "Co", "Co", "Co", "Co", "Co", "Co", "Co", "Co", "Co", "Co", "Co", "Co", "Co", "Co", "Co", "Co", "Co", "Co", "Co", "Co", "Co", "Co", "Co", "Co", "Co", "Co", "Co", "Co", "Co", "Co", "Co", "Co", "Co", "Co", "Co", "Co", "Co", "Co", "Co", "Co", "Co", "Co", "Co", "Co", "Co", "Co", "Co", "Co", "Co", "Co", "Co", "Co", "Co", "Co", "Co", "Co", "Co", "Co", "Co", "Co", "Co", "Co", "Co", "Co", "Co", "Co", "Co", "Co", "Co", "Co", "Co", "Co", "Co", "Co", "Co", "Co"], "cell": [[10.5414, 0.0, 0.0], [0.0, 10.5414, 0.0], [0.0, 0.0, 10.5414]], "positions": [[0.0, 0.0, 0.0], [0.0, 1.7569, 1.7569], [1.7569, 0.0, 1.7569], [1.7569, 1.7569, 0.0], [0.0, 0.0, 3.5138], [0.0, 1.7569, 5.2707], [1.7569, 0.0, 5.2707], [1.7569, 1.7569, 3.5138], [0.0, 0.0, 7.0276], [0.0, 1.7569, 8.7845], [1.7569, 0.0, 8.7845], [1.7569, 1.7569, 7.0276], [0.0, 3.5138, 0.0], [0.0, 5.2707, 1.7569], [1.7569, 3.5138, 1.7569], [1.7569, 5.2707, 0.0], [0.0, 3.5138, 3.5138], [0.0, 5.2707, 5.2707], [1.7569, 3.5138, 5.2707], [1.7569, 5.2707, 3.5138], [0.0, 3.5138, 7.0276], [0.0, 5.2707, 8.7845], [1.7569, 3.5138, 8.7845], [1.7569, 5.2707, 7.0276], [0.0, 7.0276, 0.0], [0.0, 8.7845, 1.7569], [1.7569, 7.0276, 1.7569], [1.7569, 8.7845, 0.0], [0.0, 7.0276, 3.5138], [0.0, 8.7845, 5.2707], [1.7569, 7.0276, 5.2707], [1.7569, 8.7845, 3.5138], [0.0, 7.0276, 7.0276], [0.0, 8.7845, 8.7845], [1.7569, 7.0276, 8.7845], [1.7569, 8.7845, 7.0276], [3.5138, 0.0, 0.0], [3.5138, 1.7569, 1.7569], [5.2707, 0.0, 1.7569], [5.2707, 1.7569, 0.0], [3.5138, 0.0, 3.5138], [3.5138, 1.7569, 5.2707], [5.2707, 0.0, 5.2707], [5.2707, 1.7569, 3.5138], [3.5138, 0.0, 7.0276], [3.5138, 1.7569, 8.7845], [5.2707, 0.0, 8.7845], [5.2707, 1.7569, 7.0276], [3.5138, 3.5138, 0.0], [3.5138, 5.2707, 1.7569], [5.2707, 3.5138, 1.7569], [5.2707, 5.2707, 0.0], [3.5138, 3.5138, 3.5138], [3.5138, 5.2707, 5.2707], [5.2707, 3.5138, 5.2707], [5.2707, 5.2707, 3.5138], [3.5138, 3.5138, 7.0276], [3.5138, 5.2707, 8.7845], [5.2707, 3.5138, 8.7845], [5.2707, 5.2707, 7.0276], [3.5138, 7.0276, 0.0], [3.5138, 8.7845, 1.7569], [5.2707, 7.0276, 1.7569], [5.2707, 8.7845, 0.0], [3.5138, 7.0276, 3.5138], [3.5138, 8.7845, 5.2707], [5.2707, 7.0276, 5.2707], [5.2707, 8.7845, 3.5138], [3.5138, 7.0276, 7.0276], [3.5138, 8.7845, 8.7845], [5.2707, 7.0276, 8.7845], [5.2707, 8.7845, 7.0276], [7.0276, 0.0, 0.0], [7.0276, 1.7569, 1.7569], [8.7845, 0.0, 1.7569], [8.7845, 1.7569, 0.0], [7.0276, 0.0, 3.5138], [7.0276, 1.7569, 5.2707], [8.7845, 0.0, 5.2707], [8.7845, 1.7569, 3.5138], [7.0276, 0.0, 7.0276], [7.0276, 1.7569, 8.7845], [8.7845, 0.0, 8.7845], [8.7845, 1.7569, 7.0276], [7.0276, 3.5138, 0.0], [7.0276, 5.2707, 1.7569], [8.7845, 3.5138, 1.7569], [8.7845, 5.2707, 0.0], [7.0276, 3.5138, 3.5138], [7.0276, 5.2707, 5.2707], [8.7845, 3.5138, 5.2707], [8.7845, 5.2707, 3.5138], [7.0276, 3.5138, 7.0276], [7.0276, 5.2707, 8.7845], [8.7845, 3.5138, 8.7845], [8.7845, 5.2707, 7.0276], [7.0276, 7.0276, 0.0], [7.0276, 8.7845, 1.7569], [8.7845, 7.0276, 1.7569], [8.7845, 8.7845, 0.0], [7.0276, 7.0276, 3.5138], [7.0276, 8.7845, 5.2707], [8.7845, 7.0276, 5.2707], [8.7845, 8.7845, 3.5138], [7.0276, 7.0276, 7.0276], [7.0276, 8.7845, 8.7845], [8.7845, 7.0276, 8.7845], [8.7845, 8.7845, 7.0276]]}, "relaxed_by_dft_angstrom": {"symbols": ["Co", "Co", "Co", "Co", "Co", "Co", "Co", "Co", "Co", "Co", "Co", "Co", "Co", "Co", "Co", "Co", "Co", "Co", "Co", "Co", "Co", "Co", "Co", "Co", "Co", "Co", "Co", "Co", "Co", "Co", "Co", "Co", "Co", "Co", "Co", "Co", "Co", "Co", "Co", "Co", "Co", "Co", "Co", "Co", "Co", "Co", "Co", "Co", "Co", "Co", "Co", "Co", "Co", "Co", "Co", "Co", "Co", "Co", "Co", "Co", "Co", "Co", "Co", "Co", "Co", "Co", "Co", "Co", "Co", "Co", "Co", "Co", "Co", "Co", "Co", "Co", "Co", "Co", "Co", "Co", "Co", "Co", "Co", "Co", "Co", "Co", "Co", "Co", "Co", "Co", "Co", "Co", "Co", "Co", "Co", "Co", "Co", "Co", "Co", "Co", "Co", "Co", "Co", "Co", "Co", "Co", "Co", "Co"], "cell": [[10.5414, 0.0, 0.0], [0.0, 10.5414, 0.0], [0.0, 0.0, 10.5414]], "positions": [[0.0, 0.0, 0.0], [0.0, 1.7569, 1.7569], [1.7569, 0.0, 1.7569], [1.7569, 1.7569, 0.0], [0.0, 0.0, 3.5138], [0.0, 1.7569, 5.2707], [1.7569, 0.0, 5.2707], [1.7569, 1.7569, 3.5138], [0.0, 0.0, 7.0276], [0.0, 1.7569, 8.7845], [1.7569, 0.0, 8.7845], [1.7569, 1.7569, 7.0276], [0.0, 3.5138, 0.0], [0.0, 5.2707, 1.7569], [1.7569, 3.5138, 1.7569], [1.7569, 5.2707, 0.0], [0.0, 3.5138, 3.5138], [0.0, 5.2707, 5.2707], [1.7569, 3.5138, 5.2707], [1.7569, 5.2707, 3.5138], [0.0, 3.5138, 7.0276], [0.0, 5.2707, 8.7845], [1.7569, 3.5138, 8.7845], [1.7569, 5.2707, 7.0276], [0.0, 7.0276, 0.0], [0.0, 8.7845, 1.7569], [1.7569, 7.0276, 1.7569], [1.7569, 8.7845, 0.0], [0.0, 7.0276, 3.5138], [0.0, 8.7845, 5.2707], [1.7569, 7.0276, 5.2707], [1.7569, 8.7845, 3.5138], [0.0, 7.0276, 7.0276], [0.0, 8.7845, 8.7845], [1.7569, 7.0276, 8.7845], [1.7569, 8.7845, 7.0276], [3.5138, 0.0, 0.0], [3.5138, 1.7569, 1.7569], [5.2707, 0.0, 1.7569], [5.2707, 1.7569, 0.0], [3.5138, 0.0, 3.5138], [3.5138, 1.7569, 5.2707], [5.2707, 0.0, 5.2707], [5.2707, 1.7569, 3.5138], [3.5138, 0.0, 7.0276], [3.5138, 1.7569, 8.7845], [5.2707, 0.0, 8.7845], [5.2707, 1.7569, 7.0276], [3.5138, 3.5138, 0.0], [3.5138, 5.2707, 1.7569], [5.2707, 3.5138, 1.7569], [5.2707, 5.2707, 0.0], [3.5138, 3.5138, 3.5138], [3.5138, 5.2707, 5.2707], [5.2707, 3.5138, 5.2707], [5.2707, 5.2707, 3.5138], [3.5138, 3.5138, 7.0276], [3.5138, 5.2707, 8.7845], [5.2707, 3.5138, 8.7845], [5.2707, 5.2707, 7.0276], [3.5138, 7.0276, 0.0], [3.5138, 8.7845, 1.7569], [5.2707, 7.0276, 1.7569], [5.2707, 8.7845, 0.0], [3.5138, 7.0276, 3.5138], [3.5138, 8.7845, 5.2707], [5.2707, 7.0276, 5.2707], [5.2707, 8.7845, 3.5138], [3.5138, 7.0276, 7.0276], [3.5138, 8.7845, 8.7845], [5.2707, 7.0276, 8.7845], [5.2707, 8.7845, 7.0276], [7.0276, 0.0, 0.0], [7.0276, 1.7569, 1.7569], [8.7845, 0.0, 1.7569], [8.7845, 1.7569, 0.0], [7.0276, 0.0, 3.5138], [7.0276, 1.7569, 5.2707], [8.7845, 0.0, 5.2707], [8.7845, 1.7569, 3.5138], [7.0276, 0.0, 7.0276], [7.0276, 1.7569, 8.7845], [8.7845, 0.0, 8.7845], [8.7845, 1.7569, 7.0276], [7.0276, 3.5138, 0.0], [7.0276, 5.2707, 1.7569], [8.7845, 3.5138, 1.7569], [8.7845, 5.2707, 0.0], [7.0276, 3.5138, 3.5138], [7.0276, 5.2707, 5.2707], [8.7845, 3.5138, 5.2707], [8.7845, 5.2707, 3.5138], [7.0276, 3.5138, 7.0276], [7.0276, 5.2707, 8.7845], [8.7845, 3.5138, 8.7845], [8.7845, 5.2707, 7.0276], [7.0276, 7.0276, 0.0], [7.0276, 8.7845, 1.7569], [8.7845, 7.0276, 1.7569], [8.7845, 8.7845, 0.0], [7.0276, 7.0276, 3.5138], [7.0276, 8.7845, 5.2707], [8.7845, 7.0276, 5.2707], [8.7845, 8.7845, 3.5138], [7.0276, 7.0276, 7.0276], [7.0276, 8.7845, 8.7845], [8.7845, 7.0276, 8.7845], [8.7845, 8.7845, 7.0276]]}}, {"cell": "grain with one Li", "site": "in place of one Co, 12 neighbours at 2.50 Å and the next at 3.50", "energy_from_the_grain_eV": 0.0, "dft_version": "0.2.0", "k_mesh": [6, 6, 6], "energy_eV": -549280.6029115802, "stress_GPa": [[0.138, -0.0, -0.0], [-0.0, 0.138, -0.0], [-0.0, -0.0, 0.138]], "total_site_moment_bohr_magnetons": 207.98, "start_made_by": "relaxation in the learned potential PET-OMat", "start_angstrom": {"symbols": ["Li", "Co", "Co", "Co", "Co", "Co", "Co", "Co", "Co", "Co", "Co", "Co", "Co", "Co", "Co", "Co", "Co", "Co", "Co", "Co", "Co", "Co", "Co", "Co", "Co", "Co", "Co", "Co", "Co", "Co", "Co", "Co", "Co", "Co", "Co", "Co", "Co", "Co", "Co", "Co", "Co", "Co", "Co", "Co", "Co", "Co", "Co", "Co", "Co", "Co", "Co", "Co", "Co", "Co", "Co", "Co", "Co", "Co", "Co", "Co", "Co", "Co", "Co", "Co", "Co", "Co", "Co", "Co", "Co", "Co", "Co", "Co", "Co", "Co", "Co", "Co", "Co", "Co", "Co", "Co", "Co", "Co", "Co", "Co", "Co", "Co", "Co", "Co", "Co", "Co", "Co", "Co", "Co", "Co", "Co", "Co", "Co", "Co", "Co", "Co", "Co", "Co", "Co", "Co", "Co", "Co", "Co", "Co"], "cell": [[10.5414, 0.0, 0.0], [0.0, 10.5414, 0.0], [0.0, 0.0, 10.5414]], "positions": [[0.001141, 0.002503, 0.005775], [0.001141, 1.782459, 1.785731], [1.781097, 0.002503, 1.785731], [1.781097, 1.782459, 0.005775], [0.001141, 0.002503, 3.498059], [0.001141, 1.754147, 5.276475], [1.752785, 0.002503, 5.276475], [1.761102, 1.762464, 3.523071], [0.001141, 0.002503, 7.054891], [0.001141, 1.782459, 8.767219], [1.781097, 0.002503, 8.767219], [1.761102, 1.762464, 7.029879], [0.001141, 3.494787, 0.005775], [0.001141, 5.273203, 1.757419], [1.761102, 3.519799, 1.765736], [1.752785, 5.273203, 0.005775], [0.001141, 3.51453, 3.517802], [0.001141, 5.273203, 5.276475], [1.757387, 3.517212, 5.276475], [1.757387, 5.273203, 3.520484], [0.001141, 3.51453, 7.035148], [0.001141, 5.273203, 8.795531], [1.761102, 3.519799, 8.787214], [1.757387, 5.273203, 7.032466], [0.001141, 7.051619, 0.005775], [0.001141, 8.763947, 1.785731], [1.761102, 7.026607, 1.765736], [1.781097, 8.763947, 0.005775], [0.001141, 7.031876, 3.517802], [0.001141, 8.792259, 5.276475], [1.757387, 7.029194, 5.276475], [1.761102, 8.783942, 3.523071], [0.001141, 7.031876, 7.035148], [0.001141, 8.763947, 8.767219], [1.761102, 7.026607, 8.787214], [1.761102, 8.783942, 7.029879], [3.493426, 0.002503, 0.005775], [3.518437, 1.762464, 1.765736], [5.271841, 0.002503, 1.757419], [5.271841, 1.754147, 0.005775], [3.513169, 0.002503, 3.517802], [3.515851, 1.758749, 5.276475], [5.271841, 0.002503, 5.276475], [5.271841, 1.758749, 3.520484], [3.513169, 0.002503, 7.035148], [3.518437, 1.762464, 8.787214], [5.271841, 0.002503, 8.795531], [5.271841, 1.758749, 7.032466], [3.513169, 3.51453, 0.005775], [3.515851, 5.273203, 1.762021], [5.271841, 3.517212, 1.762021], [5.271841, 5.273203, 0.005775], [3.51638, 3.517742, 3.521014], [3.514725, 5.273203, 5.276475], [5.271841, 3.516086, 5.276475], [5.271841, 5.273203, 3.519358], [3.51638, 3.517742, 7.031936], [3.515851, 5.273203, 8.790929], [5.271841, 3.517212, 8.790929], [5.271841, 5.273203, 7.033592], [3.513169, 7.031876, 0.005775], [3.518437, 8.783942, 1.765736], [5.271841, 7.029194, 1.762021], [5.271841, 8.792259, 0.005775], [3.51638, 7.028664, 3.521014], [3.515851, 8.787657, 5.276475], [5.271841, 7.03032, 5.276475], [5.271841, 8.787657, 3.520484], [3.51638, 7.028664, 7.031936], [3.518437, 8.783942, 8.787214], [5.271841, 7.029194, 8.790929], [5.271841, 8.787657, 7.032466], [7.050257, 0.002503, 0.005775], [7.025246, 1.762464, 1.765736], [8.762585, 0.002503, 1.785731], [8.762585, 1.782459, 0.005775], [7.030514, 0.002503, 3.517802], [7.027832, 1.758749, 5.276475], [8.790898, 0.002503, 5.276475], [8.782581, 1.762464, 3.523071], [7.030514, 0.002503, 7.035148], [7.025246, 1.762464, 8.787214], [8.762585, 0.002503, 8.767219], [8.782581, 1.762464, 7.029879], [7.030514, 3.51453, 0.005775], [7.027832, 5.273203, 1.762021], [8.782581, 3.519799, 1.765736], [8.790898, 5.273203, 0.005775], [7.027303, 3.517742, 3.521014], [7.028958, 5.273203, 5.276475], [8.786296, 3.517212, 5.276475], [8.786296, 5.273203, 3.520484], [7.027303, 3.517742, 7.031936], [7.027832, 5.273203, 8.790929], [8.782581, 3.519799, 8.787214], [8.786296, 5.273203, 7.032466], [7.030514, 7.031876, 0.005775], [7.025246, 8.783942, 1.765736], [8.782581, 7.026607, 1.765736], [8.762585, 8.763947, 0.005775], [7.027303, 7.028664, 3.521014], [7.027832, 8.787657, 5.276475], [8.786296, 7.029194, 5.276475], [8.782581, 8.783942, 3.523071], [7.027303, 7.028664, 7.031936], [7.025246, 8.783942, 8.787214], [8.782581, 7.026607, 8.787214], [8.782581, 8.783942, 7.029879]]}, "relaxed_by_dft_angstrom": {"symbols": ["Li", "Co", "Co", "Co", "Co", "Co", "Co", "Co", "Co", "Co", "Co", "Co", "Co", "Co", "Co", "Co", "Co", "Co", "Co", "Co", "Co", "Co", "Co", "Co", "Co", "Co", "Co", "Co", "Co", "Co", "Co", "Co", "Co", "Co", "Co", "Co", "Co", "Co", "Co", "Co", "Co", "Co", "Co", "Co", "Co", "Co", "Co", "Co", "Co", "Co", "Co", "Co", "Co", "Co", "Co", "Co", "Co", "Co", "Co", "Co", "Co", "Co", "Co", "Co", "Co", "Co", "Co", "Co", "Co", "Co", "Co", "Co", "Co", "Co", "Co", "Co", "Co", "Co", "Co", "Co", "Co", "Co", "Co", "Co", "Co", "Co", "Co", "Co", "Co", "Co", "Co", "Co", "Co", "Co", "Co", "Co", "Co", "Co", "Co", "Co", "Co", "Co", "Co", "Co", "Co", "Co", "Co", "Co"], "cell": [[10.5414, 0.0, 0.0], [0.0, 10.5414, 0.0], [0.0, 0.0, 10.5414]], "positions": [[0.001141, 0.002503, 0.005775], [0.001141, 1.772501, 1.775773], [1.771139, 0.002503, 1.775773], [1.771139, 1.772501, 0.005775], [0.001141, 0.002503, 3.503056], [0.001141, 1.754439, 5.276475], [1.753077, 0.002503, 5.276475], [1.761676, 1.763037, 3.521783], [0.001141, 0.002503, 7.049894], [0.001141, 1.772501, 8.777177], [1.771139, 0.002503, 8.777177], [1.761676, 1.763037, 7.031167], [0.001141, 3.499784, 0.005775], [0.001141, 5.273203, 1.757711], [1.761676, 3.518511, 1.766309], [1.753077, 5.273203, 0.005775], [0.001141, 3.514823, 3.518095], [0.001141, 5.273203, 5.276475], [1.757104, 3.516328, 5.276475], [1.757104, 5.273203, 3.5196], [0.001141, 3.514823, 7.034855], [0.001141, 5.273203, 8.795239], [1.761676, 3.518511, 8.786641], [1.757104, 5.273203, 7.03335], [0.001141, 7.046622, 0.005775], [0.001141, 8.773905, 1.775773], [1.761676, 7.027895, 1.766309], [1.771139, 8.773905, 0.005775], [0.001141, 7.031583, 3.518095], [0.001141, 8.791967, 5.276475], [1.757104, 7.030078, 5.276475], [1.761676, 8.783369, 3.521783], [0.001141, 7.031583, 7.034855], [0.001141, 8.773905, 8.777177], [1.761676, 7.027895, 8.786641], [1.761676, 8.783369, 7.031167], [3.498422, 0.002503, 0.005775], [3.51715, 1.763037, 1.766309], [5.271841, 0.002503, 1.757711], [5.271841, 1.754439, 0.005775], [3.513461, 0.002503, 3.518095], [3.514967, 1.758466, 5.276475], [5.271841, 0.002503, 5.276475], [5.271841, 1.758466, 3.5196], [3.513461, 0.002503, 7.034855], [3.51715, 1.763037, 8.786641], [5.271841, 0.002503, 8.795239], [5.271841, 1.758466, 7.03335], [3.513461, 3.514823, 0.005775], [3.514967, 5.273203, 1.761738], [5.271841, 3.516328, 1.761738], [5.271841, 5.273203, 0.005775], [3.51513, 3.516491, 3.519763], [3.51507, 5.273203, 5.276475], [5.271841, 3.516431, 5.276475], [5.271841, 5.273203, 3.519703], [3.51513, 3.516491, 7.033187], [3.514967, 5.273203, 8.791212], [5.271841, 3.516328, 8.791212], [5.271841, 5.273203, 7.033247], [3.513461, 7.031583, 0.005775], [3.51715, 8.783369, 1.766309], [5.271841, 7.030078, 1.761738], [5.271841, 8.791967, 0.005775], [3.51513, 7.029915, 3.519763], [3.514967, 8.78794, 5.276475], [5.271841, 7.029975, 5.276475], [5.271841, 8.78794, 3.5196], [3.51513, 7.029915, 7.033187], [3.51715, 8.783369, 8.786641], [5.271841, 7.030078, 8.791212], [5.271841, 8.78794, 7.03335], [7.045261, 0.002503, 0.005775], [7.026533, 1.763037, 1.766309], [8.772543, 0.002503, 1.775773], [8.772543, 1.772501, 0.005775], [7.030221, 0.002503, 3.518095], [7.028716, 1.758466, 5.276475], [8.790605, 0.002503, 5.276475], [8.782007, 1.763037, 3.521783], [7.030221, 0.002503, 7.034855], [7.026533, 1.763037, 8.786641], [8.772543, 0.002503, 8.777177], [8.782007, 1.763037, 7.031167], [7.030221, 3.514823, 0.005775], [7.028716, 5.273203, 1.761738], [8.782007, 3.518511, 1.766309], [8.790605, 5.273203, 0.005775], [7.028553, 3.516491, 3.519763], [7.028613, 5.273203, 5.276475], [8.786578, 3.516328, 5.276475], [8.786578, 5.273203, 3.5196], [7.028553, 3.516491, 7.033187], [7.028716, 5.273203, 8.791212], [8.782007, 3.518511, 8.786641], [8.786578, 5.273203, 7.03335], [7.030221, 7.031583, 0.005775], [7.026533, 8.783369, 1.766309], [8.782007, 7.027895, 1.766309], [8.772543, 8.773905, 0.005775], [7.028553, 7.029915, 3.519763], [7.028716, 8.78794, 5.276475], [8.786578, 7.030078, 5.276475], [8.782007, 8.783369, 3.521783], [7.028553, 7.029915, 7.033187], [7.026533, 8.783369, 8.786641], [8.782007, 7.027895, 8.786641], [8.782007, 8.783369, 7.031167]]}}, {"cell": "clean Σ5(210) tilt boundary", "dft_version": "0.2.0", "k_mesh": [5, 4, 2], "energy_eV": -451566.4246210194, "stress_GPa": [[1.6314, -0.0106, 0.0351], [-0.0106, 3.216, 0.0229], [0.0351, 0.0229, 0.1059]], "total_site_moment_bohr_magnetons": 171.86, "start_made_by": "relaxation in the learned potential PET-OMat", "start_angstrom": {"symbols": ["Co", "Co", "Co", "Co", "Co", "Co", "Co", "Co", "Co", "Co", "Co", "Co", "Co", "Co", "Co", "Co", "Co", "Co", "Co", "Co", "Co", "Co", "Co", "Co", "Co", "Co", "Co", "Co", "Co", "Co", "Co", "Co", "Co", "Co", "Co", "Co", "Co", "Co", "Co", "Co", "Co", "Co", "Co", "Co", "Co", "Co", "Co", "Co", "Co", "Co", "Co", "Co", "Co", "Co", "Co", "Co", "Co", "Co", "Co", "Co", "Co", "Co", "Co", "Co", "Co", "Co", "Co", "Co", "Co", "Co", "Co", "Co", "Co", "Co", "Co", "Co", "Co", "Co", "Co", "Co", "Co", "Co", "Co", "Co", "Co", "Co", "Co", "Co"], "cell": [[7.0276, 0.0, 0.0], [0.0, 7.857096, -0.0], [-1.7569, -0.78571, 17.805987]], "positions": [[1.753147, 3.133728, 14.070207], [3.510207, 4.693011, 14.590036], [1.753363, 6.259583, 15.442981], [1.753302, 3.944539, 16.295298], [3.510115, 5.486709, 17.005949], [5.267083, -0.78548, 17.817278], [1.753352, 1.585137, 0.82262], [3.510165, 3.127307, 1.533271], [3.510104, 0.812263, 2.385587], [1.75326, 2.378835, 3.238532], [3.510319, 3.938118, 3.758361], [1.752694, 5.520577, 12.975297], [1.753119, 3.137698, 11.877654], [3.509909, 4.696283, 11.354159], [3.509965, 2.325697, 10.513047], [1.753144, 3.947771, 9.649158], [1.753283, 1.571649, 8.914284], [3.510322, 3.124075, 8.17941], [1.753502, 4.74615, 7.315522], [1.753558, 2.375563, 6.474409], [3.510348, 3.934149, 5.950914], [3.510773, 1.551269, 4.853271], [3.510047, 7.062276, 14.070207], [5.267107, 0.764463, 14.590036], [3.510263, 2.331036, 15.442981], [3.510202, 0.015991, 16.295298], [5.267015, 1.558161, 17.005949], [-0.003617, 3.143068, 17.817278], [3.510252, 5.513685, 0.82262], [5.267065, 7.055855, 1.533271], [5.267004, 4.740811, 2.385587], [3.51016, 6.307383, 3.238532], [5.267219, 0.00957, 3.758361], [3.509594, 1.59203, 12.975297], [3.510019, 7.066245, 11.877654], [5.266809, 0.767735, 11.354159], [5.266865, 6.254244, 10.513047], [3.510044, 0.019223, 9.649158], [3.510183, 5.500197, 8.914284], [5.267222, 7.052623, 8.17941], [3.510402, 0.817602, 7.315522], [3.510458, 6.304111, 6.474409], [5.267248, 0.005601, 5.950914], [5.267673, 5.479817, 4.853271], [5.266947, 3.133728, 14.070207], [-0.003593, 4.693011, 14.590036], [5.267163, 6.259583, 15.442981], [5.267102, 3.944539, 16.295298], [-0.003685, 5.486709, 17.005949], [1.753283, -0.78548, 17.817278], [5.267152, 1.585137, 0.82262], [-0.003635, 3.127307, 1.533271], [-0.003696, 0.812263, 2.385587], [5.26706, 2.378835, 3.238532], [-0.003481, 3.938118, 3.758361], [5.266494, 5.520577, 12.975297], [5.266919, 3.137698, 11.877654], [-0.003891, 4.696283, 11.354159], [-0.003835, 2.325697, 10.513047], [5.266944, 3.947771, 9.649158], [5.267083, 1.571649, 8.914284], [-0.003478, 3.124075, 8.17941], [5.267302, 4.74615, 7.315522], [5.267358, 2.375563, 6.474409], [-0.003452, 3.934149, 5.950914], [-0.003027, 1.551269, 4.853271], [-0.003753, 7.062276, 14.070207], [1.753307, 0.764463, 14.590036], [-0.003537, 2.331036, 15.442981], [-0.003598, 0.015991, 16.295298], [1.753215, 1.558161, 17.005949], [3.510183, 3.143068, 17.817278], [-0.003548, 5.513685, 0.82262], [1.753265, 7.055855, 1.533271], [1.753204, 4.740811, 2.385587], [-0.00364, 6.307383, 3.238532], [1.753419, 0.00957, 3.758361], [-0.004206, 1.59203, 12.975297], [-0.003781, 7.066245, 11.877654], [1.753009, 0.767735, 11.354159], [1.753065, 6.254244, 10.513047], [-0.003756, 0.019223, 9.649158], [-0.003617, 5.500197, 8.914284], [1.753422, 7.052623, 8.17941], [-0.003398, 0.817602, 7.315522], [-0.003342, 6.304111, 6.474409], [1.753448, 0.005601, 5.950914], [1.753873, 5.479817, 4.853271]]}, "relaxed_by_dft_angstrom": {"symbols": ["Co", "Co", "Co", "Co", "Co", "Co", "Co", "Co", "Co", "Co", "Co", "Co", "Co", "Co", "Co", "Co", "Co", "Co", "Co", "Co", "Co", "Co", "Co", "Co", "Co", "Co", "Co", "Co", "Co", "Co", "Co", "Co", "Co", "Co", "Co", "Co", "Co", "Co", "Co", "Co", "Co", "Co", "Co", "Co", "Co", "Co", "Co", "Co", "Co", "Co", "Co", "Co", "Co", "Co", "Co", "Co", "Co", "Co", "Co", "Co", "Co", "Co", "Co", "Co", "Co", "Co", "Co", "Co", "Co", "Co", "Co", "Co", "Co", "Co", "Co", "Co", "Co", "Co", "Co", "Co", "Co", "Co", "Co", "Co", "Co", "Co", "Co", "Co"], "cell": [[7.0276, 0.0, 0.0], [0.0, 7.857096, 0.0], [-1.7569, -0.78571, 17.805987]], "positions": [[1.753403, 3.126752, 14.063715], [3.510309, 4.68473, 14.605615], [1.753304, 6.254845, 15.459917], [1.75337, 3.94184, 16.287407], [3.510266, 5.491234, 17.007361], [5.267083, -0.78548, 17.817278], [1.753201, 1.580612, 0.821207], [3.510097, 3.130007, 1.541161], [3.510163, 0.817001, 2.368651], [1.753158, 2.387116, 3.222953], [3.510063, 3.945094, 3.764853], [1.753025, 5.52484, 12.976732], [1.752983, 3.131037, 11.879602], [3.509924, 4.687573, 11.351225], [3.509956, 2.321942, 10.498071], [1.753191, 3.946679, 9.653115], [1.753283, 1.571649, 8.914284], [3.510276, 3.125167, 8.175454], [1.753511, 4.749904, 7.330497], [1.753543, 2.384273, 6.477343], [3.510484, 3.940809, 5.948966], [3.510442, 1.547006, 4.851836], [3.510303, 7.0553, 14.063715], [5.267209, 0.756182, 14.605615], [3.510204, 2.326297, 15.459917], [3.51027, 0.013292, 16.287407], [5.267166, 1.562686, 17.007361], [-0.003617, 3.143068, 17.817278], [3.510101, 5.50916, 0.821207], [5.266997, 7.058555, 1.541161], [5.267063, 4.745549, 2.368651], [3.510058, 6.315664, 3.222953], [5.266963, 0.016546, 3.764853], [3.509925, 1.596292, 12.976732], [3.509883, 7.059585, 11.879602], [5.266824, 0.759025, 11.351225], [5.266856, 6.25049, 10.498071], [3.510091, 0.018131, 9.653115], [3.510183, 5.500197, 8.914284], [5.267176, 7.053715, 8.175454], [3.510411, 0.821356, 7.330497], [3.510443, 6.312821, 6.477343], [5.267384, 0.012261, 5.948966], [5.267342, 5.475554, 4.851836], [5.267203, 3.126752, 14.063715], [-0.003491, 4.68473, 14.605615], [5.267104, 6.254845, 15.459917], [5.26717, 3.94184, 16.287407], [-0.003534, 5.491234, 17.007361], [1.753283, -0.78548, 17.817278], [5.267001, 1.580612, 0.821207], [-0.003703, 3.130007, 1.541161], [-0.003637, 0.817001, 2.368651], [5.266958, 2.387116, 3.222953], [-0.003737, 3.945094, 3.764853], [5.266825, 5.52484, 12.976732], [5.266783, 3.131037, 11.879602], [-0.003876, 4.687573, 11.351225], [-0.003844, 2.321942, 10.498071], [5.266991, 3.946679, 9.653115], [5.267083, 1.571649, 8.914284], [-0.003524, 3.125167, 8.175454], [5.267311, 4.749904, 7.330497], [5.267343, 2.384273, 6.477343], [-0.003316, 3.940809, 5.948966], [-0.003358, 1.547006, 4.851836], [-0.003497, 7.0553, 14.063715], [1.753409, 0.756182, 14.605615], [-0.003596, 2.326297, 15.459917], [-0.00353, 0.013292, 16.287407], [1.753366, 1.562686, 17.007361], [3.510183, 3.143068, 17.817278], [-0.003699, 5.50916, 0.821207], [1.753197, 7.058555, 1.541161], [1.753263, 4.745549, 2.368651], [-0.003742, 6.315664, 3.222953], [1.753163, 0.016546, 3.764853], [-0.003875, 1.596292, 12.976732], [-0.003917, 7.059585, 11.879602], [1.753024, 0.759025, 11.351225], [1.753056, 6.25049, 10.498071], [-0.003709, 0.018131, 9.653115], [-0.003617, 5.500197, 8.914284], [1.753376, 7.053715, 8.175454], [-0.003389, 0.821356, 7.330497], [-0.003357, 6.312821, 6.477343], [1.753584, 0.012261, 5.948966], [1.753542, 5.475554, 4.851836]]}}, {"cell": "Σ5(210) tilt boundary with one Li", "site": "in place of one Co, 0.0 Å from site 3, 12 neighbours at 2.59–2.68 Å and the next at 3.43", "energy_from_the_grain_eV": -0.301, "dft_version": "0.2.0", "k_mesh": [5, 4, 2], "energy_eV": -446639.68447728344, "stress_GPa": [[1.1878, -0.0097, 0.0344], [-0.0097, 2.8889, 0.0133], [0.0344, 0.0133, -0.414]], "total_site_moment_bohr_magnetons": 169.58, "start_made_by": "relaxation in the learned potential PET-OMat", "start_angstrom": {"symbols": ["Co", "Co", "Co", "Co", "Co", "Co", "Co", "Co", "Co", "Co", "Co", "Co", "Co", "Co", "Co", "Co", "Co", "Co", "Co", "Co", "Co", "Co", "Co", "Co", "Co", "Co", "Co", "Co", "Co", "Co", "Co", "Co", "Co", "Co", "Co", "Co", "Co", "Co", "Co", "Co", "Co", "Co", "Co", "Co", "Co", "Co", "Co", "Co", "Co", "Co", "Co", "Co", "Co", "Co", "Co", "Co", "Co", "Co", "Co", "Co", "Co", "Co", "Co", "Co", "Co", "Co", "Co", "Co", "Co", "Co", "Co", "Co", "Co", "Co", "Co", "Co", "Co", "Li", "Co", "Co", "Co", "Co", "Co", "Co", "Co", "Co", "Co", "Co"], "cell": [[7.0276, 0.0, 0.0], [0.0, 7.857096, 0.0], [-1.7569, -0.78571, 17.805987]], "positions": [[1.783148, 3.133667, 14.073848], [3.509957, 4.690869, 14.636125], [1.753261, 6.247284, 15.473948], [1.752695, 3.943659, 16.307974], [3.509837, 5.492655, 17.02491], [5.273019, -0.787153, 17.828244], [1.752774, 1.579623, 0.829085], [3.509108, 3.131573, 1.555592], [3.509169, 0.819485, 2.3758], [1.752785, 2.390902, 3.231402], [3.510677, 3.950636, 3.772016], [1.76649, 5.521029, 12.981824], [1.783923, 3.139827, 11.883454], [3.509416, 4.698615, 11.329469], [3.510513, 2.332435, 10.477706], [1.753205, 3.953194, 9.646729], [1.754512, 1.579933, 8.899932], [3.510443, 3.133456, 8.168422], [1.751212, 4.755783, 7.331809], [1.753099, 2.392519, 6.469356], [3.510925, 3.952235, 5.951791], [3.510649, 1.551608, 4.853921], [3.51049, 7.049801, 14.067428], [5.237113, 0.750198, 14.669086], [3.509692, 2.333181, 15.494025], [3.509861, 0.010707, 16.297038], [5.266102, 1.563999, 17.029478], [-0.003846, 3.142626, 17.831714], [3.50807, 5.510369, 0.833827], [5.266706, 7.061455, 1.549601], [5.266486, 4.750597, 2.379689], [3.510288, 6.320987, 3.233095], [5.266509, 0.022105, 3.770382], [3.508634, 1.57948, 12.980496], [3.509805, 7.058976, 11.885851], [5.238941, 0.757359, 11.296199], [5.267196, 6.248115, 10.495991], [3.51068, 0.021127, 9.652202], [3.510455, 5.508863, 8.907008], [5.27598, 7.05751, 8.176366], [3.510612, 0.826091, 7.329594], [3.510134, 6.321445, 6.481153], [5.26859, 0.018137, 5.952793], [5.267516, 5.483436, 4.856717], [5.237199, 3.133547, 14.073763], [-0.003967, 4.662739, 14.590756], [5.266667, 6.247242, 15.474666], [5.267294, 3.943815, 16.307835], [-0.003739, 5.492107, 17.013295], [1.746757, -0.787106, 17.82818], [5.266805, 1.579389, 0.83261], [-0.003316, 3.131457, 1.555036], [-0.003012, 0.819414, 2.376203], [5.266792, 2.391279, 3.231427], [-0.004489, 3.951629, 3.770273], [5.253162, 5.520888, 12.982045], [5.236203, 3.140945, 11.883701], [-0.003934, 4.667454, 11.379313], [-0.004114, 2.349637, 10.466722], [5.267518, 3.953385, 9.646454], [5.266243, 1.580126, 8.90021], [-0.003106, 3.1313, 8.172652], [5.270008, 4.75565, 7.331688], [5.267139, 2.392447, 6.469651], [-0.002877, 3.948205, 5.948487], [-0.003178, 1.550618, 4.854217], [-0.003764, 7.018889, 14.072589], [1.783237, 0.749973, 14.670069], [-0.003763, 2.350269, 15.505723], [-0.003459, 0.021531, 16.281535], [1.753871, 1.564467, 17.030034], [3.509904, 3.145352, 17.837268], [-0.002283, 5.510307, 0.833854], [1.75279, 7.059599, 1.54906], [1.753325, 4.750704, 2.383607], [-0.00452, 6.321762, 3.23355], [1.753569, 0.020751, 3.7709], [-0.002904, 1.620818, 12.981992], [-0.002871, 7.02493, 11.882469], [1.780695, 0.757795, 11.293709], [1.753192, 6.248165, 10.494948], [-0.003626, 0.033026, 9.67049], [-0.003549, 5.505991, 8.921797], [1.745163, 7.057799, 8.176532], [-0.003317, 0.826774, 7.333243], [-0.003599, 6.318622, 6.482705], [1.753209, 0.018279, 5.953123], [1.753683, 5.483077, 4.85674]]}, "relaxed_by_dft_angstrom": {"symbols": ["Co", "Co", "Co", "Co", "Co", "Co", "Co", "Co", "Co", "Co", "Co", "Co", "Co", "Co", "Co", "Co", "Co", "Co", "Co", "Co", "Co", "Co", "Co", "Co", "Co", "Co", "Co", "Co", "Co", "Co", "Co", "Co", "Co", "Co", "Co", "Co", "Co", "Co", "Co", "Co", "Co", "Co", "Co", "Co", "Co", "Co", "Co", "Co", "Co", "Co", "Co", "Co", "Co", "Co", "Co", "Co", "Co", "Co", "Co", "Co", "Co", "Co", "Co", "Co", "Co", "Co", "Co", "Co", "Co", "Co", "Co", "Co", "Co", "Co", "Co", "Co", "Co", "Li", "Co", "Co", "Co", "Co", "Co", "Co", "Co", "Co", "Co", "Co"], "cell": [[7.0276, 0.0, 0.0], [0.0, 7.857096, 0.0], [-1.7569, -0.78571, 17.805987]], "positions": [[1.792835, 3.142347, 14.073763], [3.510441, 4.69907, 14.644087], [1.748433, 6.247267, 15.473397], [1.750721, 3.938766, 16.309008], [3.510075, 5.48879, 17.020605], [5.271992, -0.787327, 17.829106], [1.753225, 1.582963, 0.826283], [3.507863, 3.131938, 1.549597], [3.509003, 0.820484, 2.379381], [1.753043, 2.390681, 3.236451], [3.509887, 3.946306, 3.769213], [1.764088, 5.521208, 12.981786], [1.786276, 3.152493, 11.887357], [3.509891, 4.706533, 11.322094], [3.509975, 2.336379, 10.480471], [1.752214, 3.949038, 9.645513], [1.757749, 1.576557, 8.907961], [3.510392, 3.131721, 8.168172], [1.754288, 4.755297, 7.332659], [1.753447, 2.390891, 6.475447], [3.509925, 3.948936, 5.948254], [3.509625, 1.546655, 4.853018], [3.510472, 7.048064, 14.069882], [5.243209, 0.743859, 14.651153], [3.510069, 2.3321, 15.492943], [3.510076, 0.003224, 16.308077], [5.2638, 1.559037, 17.025086], [-0.003651, 3.142324, 17.833274], [3.508642, 5.511564, 0.833199], [5.266704, 7.060208, 1.550773], [5.267075, 4.752179, 2.383112], [3.511466, 6.319827, 3.239367], [5.267148, 0.021071, 3.767698], [3.510268, 1.590971, 12.982387], [3.509882, 7.060239, 11.887319], [5.244753, 0.755733, 11.31023], [5.271624, 6.250973, 10.497611], [3.51005, 0.017794, 9.64341], [3.510269, 5.507023, 8.912536], [5.272638, 7.05898, 8.175088], [3.510655, 0.825255, 7.329343], [3.510016, 6.320607, 6.464878], [5.271384, 0.017724, 5.950428], [5.268318, 5.479526, 4.855001], [5.227562, 3.142159, 14.073807], [-0.003578, 4.662939, 14.598359], [5.271882, 6.247222, 15.473661], [5.269638, 3.938503, 16.30898], [-0.003582, 5.489455, 17.016926], [1.748274, -0.787125, 17.829091], [5.266883, 1.582168, 0.831042], [-0.00164, 3.132249, 1.549988], [-0.002875, 0.820736, 2.379135], [5.266784, 2.392001, 3.236846], [-0.003805, 3.946593, 3.77002], [5.256049, 5.521174, 12.981339], [5.233594, 3.152658, 11.887395], [-0.00373, 4.676529, 11.359957], [-0.003743, 2.337229, 10.48278], [5.267878, 3.948947, 9.645606], [5.262707, 1.576454, 8.907635], [-0.003654, 3.131132, 8.172175], [5.266356, 4.755177, 7.331741], [5.267478, 2.390778, 6.473881], [-0.00302, 3.948527, 5.949583], [-0.00288, 1.549818, 4.852012], [-0.003785, 7.038356, 14.073429], [1.777084, 0.743567, 14.650035], [-0.003567, 2.334966, 15.484634], [-0.003755, 0.013784, 16.294148], [1.756366, 1.558871, 17.024769], [3.509964, 3.144735, 17.837072], [-0.002316, 5.51151, 0.832894], [1.75331, 7.060045, 1.549633], [1.752958, 4.751973, 2.382828], [-0.005459, 6.320377, 3.237028], [1.752755, 0.01811, 3.768614], [-0.003987, 1.632186, 12.987974], [-0.00383, 7.04998, 11.886913], [1.775414, 0.755124, 11.311351], [1.748399, 6.250787, 10.497759], [-0.003659, 0.023064, 9.656128], [-0.003613, 5.504582, 8.916583], [1.747807, 7.05891, 8.175211], [-0.0037, 0.827645, 7.33847], [-0.002964, 6.318088, 6.478572], [1.749337, 0.018919, 5.951103], [1.752272, 5.479263, 4.854686]]}}, {"cell": "Σ5(210) tilt boundary with one Li", "site": "in place of one Co, 0.2 Å from site 2, 11 neighbours at 2.41–2.80 Å and the next at 3.09", "energy_from_the_grain_eV": -0.22, "dft_version": "0.2.0", "k_mesh": [5, 4, 2], "energy_eV": -446639.6047215994, "stress_GPa": [[1.1775, -0.0105, 0.0342], [-0.0105, 3.0083, -0.3288], [0.0342, -0.3288, -0.2055]], "total_site_moment_bohr_magnetons": 169.68, "start_made_by": "relaxation in the learned potential PET-OMat", "start_angstrom": {"symbols": ["Co", "Co", "Co", "Co", "Co", "Co", "Co", "Co", "Co", "Co", "Co", "Co", "Co", "Co", "Co", "Co", "Co", "Co", "Co", "Co", "Co", "Co", "Co", "Co", "Co", "Co", "Co", "Co", "Co", "Co", "Co", "Co", "Co", "Co", "Co", "Co", "Co", "Co", "Co", "Co", "Co", "Co", "Co", "Co", "Co", "Co", "Co", "Co", "Co", "Co", "Co", "Co", "Co", "Co", "Co", "Co", "Co", "Li", "Co", "Co", "Co", "Co", "Co", "Co", "Co", "Co", "Co", "Co", "Co", "Co", "Co", "Co", "Co", "Co", "Co", "Co", "Co", "Co", "Co", "Co", "Co", "Co", "Co", "Co", "Co", "Co", "Co", "Co"], "cell": [[7.0276, 0.0, 0.0], [0.0, 7.857096, 0.0], [-1.7569, -0.78571, 17.805987]], "positions": [[1.746996, 3.181096, 14.040836], [3.509923, 4.713281, 14.655727], [1.753487, 6.296446, 15.490499], [1.751686, 3.967867, 16.29402], [3.509922, 5.521318, 17.025798], [5.267099, -0.756527, 17.831644], [1.75315, 1.605637, 0.828739], [3.50987, 3.151302, 1.545267], [3.509674, 0.838831, 2.37813], [1.75375, 2.40673, 3.233868], [3.510335, 3.965998, 3.764215], [1.814735, 5.588004, 13.023802], [1.801714, 3.051467, 11.859187], [3.508639, 4.667099, 11.346681], [3.509934, 2.267285, 10.466167], [1.76158, 3.91738, 9.654185], [1.74821, 1.543159, 8.908837], [3.510766, 3.103803, 8.178316], [1.76028, 4.72784, 7.322258], [1.750835, 2.365497, 6.482283], [3.510811, 3.916407, 5.945012], [3.510316, 1.543991, 4.857626], [3.510039, 7.094883, 14.080451], [5.279678, 0.791743, 14.61076], [3.509988, 2.356919, 15.447105], [3.510091, 0.048676, 16.298981], [5.267115, 1.592519, 17.008496], [-0.004073, 3.165837, 17.820994], [3.509757, 5.532021, 0.828197], [5.265801, 7.082614, 1.552832], [5.267769, 4.76589, 2.370089], [3.50993, 6.334961, 3.238843], [5.26879, 0.035106, 3.771272], [3.511075, 1.578067, 12.970254], [3.510756, 7.039436, 11.879961], [5.266265, 0.718319, 11.338379], [5.26472, 6.221533, 10.497096], [3.510081, -0.028423, 9.65028], [3.51026, 5.471202, 8.904697], [5.263639, 7.02725, 8.175073], [3.510394, 0.799418, 7.331384], [3.51012, 6.295622, 6.470508], [5.272038, -0.004944, 5.952944], [5.273806, 5.474584, 4.854818], [5.273764, 3.180687, 14.04069], [-0.003502, 4.727449, 14.637779], [5.266676, 6.296308, 15.490401], [5.26821, 3.967485, 16.293031], [-0.003711, 5.520455, 17.022279], [1.752543, -0.756213, 17.831241], [5.266402, 1.606614, 0.831452], [-0.004054, 3.152411, 1.546606], [-0.003563, 0.840104, 2.376675], [5.265861, 2.406447, 3.234289], [-0.004116, 3.962432, 3.769626], [5.204959, 5.587911, 13.023889], [5.218601, 3.053093, 11.858548], [-0.003316, 4.611631, 11.526228], [-0.003549, 2.268438, 10.499962], [5.259499, 3.917685, 9.65386], [5.27261, 1.543241, 8.908545], [-0.003066, 3.113173, 8.196798], [5.260675, 4.728154, 7.322079], [5.269559, 2.365474, 6.481731], [-0.002916, 3.918222, 5.954922], [-0.002953, 1.548364, 4.856347], [-0.003283, 7.067556, 14.066349], [1.74013, 0.792171, 14.609887], [-0.003855, 2.364045, 15.45232], [-0.003986, 0.047154, 16.293448], [1.752848, 1.592193, 17.007642], [3.509873, 3.165572, 17.817217], [-0.003912, 5.532124, 0.82607], [1.753942, 7.081505, 1.552148], [1.752306, 4.766198, 2.371905], [-0.00418, 6.333369, 3.227016], [1.7511, 0.034637, 3.770927], [-0.004365, 1.609435, 12.962611], [-0.00448, 7.055759, 11.887002], [1.752902, 0.71734, 11.34047], [1.754904, 6.222095, 10.497602], [-0.003132, -0.022025, 9.649512], [-0.003147, 5.478602, 8.889091], [1.757181, 7.027119, 8.174475], [-0.003342, 0.802794, 7.333517], [-0.003434, 6.291454, 6.497862], [1.749847, -0.004844, 5.952581], [1.747569, 5.474474, 4.855078]]}, "relaxed_by_dft_angstrom": {"symbols": ["Co", "Co", "Co", "Co", "Co", "Co", "Co", "Co", "Co", "Co", "Co", "Co", "Co", "Co", "Co", "Co", "Co", "Co", "Co", "Co", "Co", "Co", "Co", "Co", "Co", "Co", "Co", "Co", "Co", "Co", "Co", "Co", "Co", "Co", "Co", "Co", "Co", "Co", "Co", "Co", "Co", "Co", "Co", "Co", "Co", "Co", "Co", "Co", "Co", "Co", "Co", "Co", "Co", "Co", "Co", "Co", "Co", "Li", "Co", "Co", "Co", "Co", "Co", "Co", "Co", "Co", "Co", "Co", "Co", "Co", "Co", "Co", "Co", "Co", "Co", "Co", "Co", "Co", "Co", "Co", "Co", "Co", "Co", "Co", "Co", "Co", "Co", "Co"], "cell": [[7.0276, 0.0, 0.0], [0.0, 7.857096, 0.0], [-1.7569, -0.78571, 17.805987]], "positions": [[1.740604, 3.191893, 14.03834], [3.510346, 4.724724, 14.65901], [1.757601, 6.298771, 15.47529], [1.752183, 3.96877, 16.297103], [3.510156, 5.520854, 17.023111], [5.267766, -0.755671, 17.830934], [1.753198, 1.607218, 0.827021], [3.510032, 3.152721, 1.54183], [3.509387, 0.839603, 2.376839], [1.754606, 2.405934, 3.237049], [3.510027, 3.960467, 3.763452], [1.841808, 5.576178, 13.025554], [1.826992, 3.061123, 11.854134], [3.51008, 4.668569, 11.343255], [3.50988, 2.253807, 10.448838], [1.76285, 3.906987, 9.645172], [1.747688, 1.533155, 8.909625], [3.510312, 3.101644, 8.169895], [1.759888, 4.728325, 7.317806], [1.751206, 2.359624, 6.490737], [3.510093, 3.919012, 5.943325], [3.509851, 1.538163, 4.85911], [3.510261, 7.129066, 14.078058], [5.291757, 0.80308, 14.605446], [3.510184, 2.358015, 15.439888], [3.510311, 0.049585, 16.306133], [5.267526, 1.590719, 17.009769], [-0.003758, 3.169179, 17.822491], [3.509956, 5.535794, 0.826943], [5.26647, 7.082674, 1.550357], [5.267485, 4.766623, 2.371115], [3.510188, 6.334624, 3.242659], [5.268948, 0.034953, 3.768501], [3.509685, 1.590364, 12.988546], [3.509717, 7.029475, 11.87632], [5.258841, 0.714152, 11.355268], [5.268424, 6.209673, 10.494221], [3.510104, -0.030428, 9.651928], [3.510108, 5.469005, 8.89427], [5.261989, 7.0254, 8.173626], [3.510712, 0.793843, 7.332348], [3.510423, 6.295762, 6.467906], [5.275912, -0.010353, 5.949581], [5.275261, 5.470835, 4.855873], [5.27983, 3.19184, 14.038059], [-0.003592, 4.737206, 14.646885], [5.262743, 6.298888, 15.475247], [5.268248, 3.96863, 16.2967], [-0.003566, 5.522009, 17.020079], [1.752572, -0.755737, 17.830557], [5.267048, 1.608667, 0.831039], [-0.003727, 3.153253, 1.543485], [-0.003095, 0.840921, 2.376905], [5.265302, 2.406638, 3.238795], [-0.003816, 3.959779, 3.767065], [5.178215, 5.576229, 13.025287], [5.192617, 3.061124, 11.853943], [-0.003871, 4.599776, 11.563293], [-0.003769, 2.270509, 10.507654], [5.257234, 3.907138, 9.645147], [5.272617, 1.533223, 8.909715], [-0.003745, 3.10763, 8.193729], [5.260707, 4.72822, 7.317331], [5.269617, 2.359474, 6.489414], [-0.003176, 3.916774, 5.953798], [-0.002922, 1.553402, 4.858976], [-0.003446, 7.070346, 14.053409], [1.728846, 0.802917, 14.605938], [-0.003669, 2.37027, 15.457057], [-0.003683, 0.044694, 16.293918], [1.75289, 1.59055, 17.00925], [3.510291, 3.164871, 17.818999], [-0.00352, 5.535892, 0.825309], [1.75366, 7.082467, 1.55035], [1.752689, 4.767181, 2.373373], [-0.004048, 6.335395, 3.233874], [1.751069, 0.033498, 3.769466], [-0.003617, 1.646751, 12.971683], [-0.004223, 7.061006, 11.882324], [1.760819, 0.714193, 11.354672], [1.751313, 6.209592, 10.494401], [-0.003879, -0.025083, 9.645406], [-0.003771, 5.466237, 8.904999], [1.758411, 7.025541, 8.173921], [-0.00374, 0.800244, 7.334914], [-0.003349, 6.287981, 6.495712], [1.744845, -0.009655, 5.95057], [1.745437, 5.471046, 4.856893]]}}, {"cell": "Σ5(210) tilt boundary with one Li", "site": "interstitial, 11 neighbours at 2.16–2.86 Å and the next at 3.38", "energy_from_the_grain_eV": -0.033, "dft_version": "0.2.0", "k_mesh": [5, 4, 2], "energy_eV": -451770.93525954545, "stress_GPa": [[0.0395, -0.0115, 0.0278], [-0.0115, 1.9578, -0.0203], [0.0278, -0.0203, -1.6202]], "total_site_moment_bohr_magnetons": 171.25, "start_made_by": "relaxation in the learned potential PET-OMat", "start_angstrom": {"symbols": ["Co", "Co", "Co", "Co", "Co", "Co", "Co", "Co", "Co", "Co", "Co", "Co", "Co", "Co", "Co", "Co", "Co", "Co", "Co", "Co", "Co", "Co", "Co", "Co", "Co", "Co", "Co", "Co", "Co", "Co", "Co", "Co", "Co", "Co", "Co", "Co", "Co", "Co", "Co", "Co", "Co", "Co", "Co", "Co", "Co", "Co", "Co", "Co", "Co", "Co", "Co", "Co", "Co", "Co", "Co", "Co", "Co", "Co", "Co", "Co", "Co", "Co", "Co", "Co", "Co", "Co", "Co", "Co", "Co", "Co", "Co", "Co", "Co", "Co", "Co", "Co", "Co", "Co", "Co", "Co", "Co", "Co", "Co", "Co", "Co", "Co", "Co", "Co", "Li"], "cell": [[7.0276, 0.0, 0.0], [0.0, 7.857096, 0.0], [-1.7569, -0.78571, 17.805987]], "positions": [[1.757634, 3.116627, 14.065972], [3.514803, 4.668794, 14.601521], [1.760797, 6.239121, 15.447887], [1.755444, 3.935224, 16.285018], [3.516262, 5.482089, 16.999428], [5.27157, -0.797147, 17.789254], [1.759717, 1.549417, 0.721861], [3.533717, 3.135497, 1.509496], [3.533748, 0.805718, 2.324495], [1.760152, 2.324025, 2.921037], [3.614966, 3.976184, 3.74436], [1.76209, 5.514342, 12.97805], [1.760377, 3.124291, 11.886836], [3.512946, 4.679592, 11.360594], [3.523974, 2.311116, 10.541225], [1.759791, 3.945973, 9.659213], [1.76044, 1.538282, 9.03705], [3.538369, 3.133059, 8.222706], [1.759776, 4.73337, 7.286194], [1.76101, 2.320823, 6.807315], [3.616185, 3.975988, 5.986729], [3.531421, 1.560726, 4.858037], [3.518804, 7.037219, 14.064684], [5.274856, 0.739801, 14.591697], [3.513057, 2.312534, 15.448432], [3.515732, 0.001331, 16.268262], [5.269448, 1.555045, 16.979482], [0.003831, 3.139094, 17.822053], [3.497226, 5.512795, 0.815403], [5.273803, 7.062551, 1.519669], [5.273889, 4.776786, 2.307475], [3.511756, 6.341367, 3.210138], [5.274182, 0.028356, 3.761406], [3.526199, 1.592188, 12.993136], [3.526139, 7.037392, 11.893681], [5.273116, 0.74718, 11.391224], [5.272642, 6.240532, 10.507412], [3.520906, 0.009541, 9.692267], [3.498622, 5.50696, 8.928935], [5.274142, 7.062757, 8.204432], [3.537639, 0.813332, 7.385703], [3.510216, 6.342934, 6.498814], [5.274377, 0.026279, 5.960218], [5.275146, 5.527826, 4.8583], [5.27693, 3.116324, 14.083259], [0.005633, 4.671067, 14.599862], [5.273252, 6.236748, 15.448249], [5.278731, 3.936847, 16.290931], [0.003954, 5.487969, 16.999574], [1.762279, -0.797587, 17.79041], [5.274179, 1.579241, 0.778963], [-0.013707, 3.136056, 1.509295], [-0.013166, 0.806043, 2.324611], [5.273675, 2.366093, 3.166271], [-0.093846, 3.975616, 3.743762], [5.272176, 5.504636, 12.980294], [5.273736, 3.127567, 11.90938], [0.006069, 4.679625, 11.362999], [-0.003917, 2.310943, 10.542441], [5.274374, 3.956633, 9.701594], [5.274196, 1.570835, 8.972275], [-0.017642, 3.132917, 8.222744], [5.274455, 4.787302, 7.404478], [5.273155, 2.365608, 6.544953], [-0.094737, 3.974459, 5.986407], [-0.009625, 1.561481, 4.857919], [0.001753, 7.030646, 14.055395], [1.759178, 0.741093, 14.576985], [0.007326, 2.314248, 15.463647], [0.004774, -0.004378, 16.244362], [1.764646, 1.554006, 16.980427], [3.516348, 3.149309, 17.785597], [0.023057, 5.513696, 0.817199], [1.76013, 7.059285, 1.545856], [1.760678, 4.726432, 2.42822], [0.008583, 6.341634, 3.21078], [1.760592, 0.07532, 3.763726], [-0.005888, 1.590956, 12.996173], [-0.005769, 7.037267, 11.887558], [1.759915, 0.733343, 11.442659], [1.761005, 6.248497, 10.513077], [-0.000361, 0.010672, 9.689776], [0.021636, 5.507248, 8.930263], [1.760356, 7.057857, 8.1814], [-0.016756, 0.814006, 7.38418], [0.009786, 6.342596, 6.499492], [1.760851, 0.075879, 5.963735], [1.76085, 5.632858, 4.857921], [1.760536, 3.2813, 4.870408]]}, "relaxed_by_dft_angstrom": {"symbols": ["Co", "Co", "Co", "Co", "Co", "Co", "Co", "Co", "Co", "Co", "Co", "Co", "Co", "Co", "Co", "Co", "Co", "Co", "Co", "Co", "Co", "Co", "Co", "Co", "Co", "Co", "Co", "Co", "Co", "Co", "Co", "Co", "Co", "Co", "Co", "Co", "Co", "Co", "Co", "Co", "Co", "Co", "Co", "Co", "Co", "Co", "Co", "Co", "Co", "Co", "Co", "Co", "Co", "Co", "Co", "Co", "Co", "Co", "Co", "Co", "Co", "Co", "Co", "Co", "Co", "Co", "Co", "Co", "Co", "Co", "Co", "Co", "Co", "Co", "Co", "Co", "Co", "Co", "Co", "Co", "Co", "Co", "Co", "Co", "Co", "Co", "Co", "Co", "Li"], "cell": [[7.0276, 0.0, 0.0], [0.0, 7.857096, 0.0], [-1.7569, -0.78571, 17.805987]], "positions": [[1.757797, 3.115651, 14.068079], [3.515641, 4.671035, 14.59761], [1.760322, 6.23892, 15.44748], [1.758432, 3.935692, 16.286118], [3.51702, 5.483263, 16.999974], [5.270742, -0.792688, 17.791141], [1.760185, 1.559816, 0.730724], [3.540342, 3.136882, 1.50756], [3.532662, 0.812821, 2.335301], [1.75976, 2.335877, 2.932333], [3.599061, 3.975002, 3.735274], [1.761633, 5.512218, 12.977207], [1.761684, 3.12268, 11.886931], [3.514855, 4.678105, 11.359725], [3.522592, 2.308897, 10.542085], [1.759735, 3.943377, 9.656604], [1.759903, 1.537709, 9.034863], [3.545234, 3.129734, 8.225406], [1.760328, 4.737404, 7.291973], [1.760736, 2.32637, 6.815804], [3.604985, 3.970464, 5.993614], [3.52172, 1.557979, 4.859804], [3.516732, 7.041549, 14.065082], [5.27738, 0.737804, 14.589466], [3.515508, 2.312704, 15.443763], [3.516569, 0.003321, 16.271284], [5.270122, 1.552947, 16.981316], [0.003761, 3.143321, 17.817579], [3.50384, 5.516227, 0.812054], [5.273643, 7.070929, 1.520237], [5.273694, 4.780266, 2.325543], [3.507501, 6.338394, 3.221723], [5.274173, 0.024338, 3.763207], [3.524425, 1.593176, 12.995301], [3.523709, 7.038877, 11.893709], [5.272796, 0.741939, 11.396297], [5.273063, 6.238701, 10.510476], [3.522416, 0.006619, 9.690062], [3.504499, 5.505345, 8.930245], [5.274065, 7.067281, 8.205578], [3.53578, 0.815116, 7.380149], [3.504893, 6.337319, 6.485584], [5.273962, 0.018099, 5.958869], [5.274565, 5.51956, 4.85278], [5.276788, 3.11817, 14.080877], [0.005223, 4.671052, 14.595588], [5.274129, 6.237517, 15.44594], [5.276178, 3.937063, 16.291345], [0.003531, 5.486282, 16.998402], [1.763467, -0.792542, 17.791993], [5.27388, 1.583166, 0.786203], [-0.020024, 3.137272, 1.507332], [-0.012404, 0.812619, 2.334138], [5.274041, 2.368905, 3.189894], [-0.07857, 3.975106, 3.734877], [5.272463, 5.50655, 12.980673], [5.271771, 3.124488, 11.904058], [0.005028, 4.67702, 11.363681], [-0.002681, 2.308681, 10.544833], [5.274369, 3.952557, 9.696541], [5.274008, 1.568459, 8.970426], [-0.024607, 3.129078, 8.225625], [5.274513, 4.791196, 7.385237], [5.273989, 2.360713, 6.532884], [-0.084009, 3.970026, 5.993592], [-0.000991, 1.558384, 4.859639], [0.004036, 7.034425, 14.055434], [1.757174, 0.740143, 14.581785], [0.005063, 2.315133, 15.45811], [0.003993, -0.003749, 16.250564], [1.764204, 1.552246, 16.981558], [3.516729, 3.146972, 17.786123], [0.016627, 5.517468, 0.814152], [1.760459, 7.06234, 1.533291], [1.760536, 4.737718, 2.414639], [0.012497, 6.338325, 3.221691], [1.759622, 0.065986, 3.758188], [-0.004158, 1.595065, 12.995859], [-0.003677, 7.039779, 11.887634], [1.761153, 0.735589, 11.433558], [1.760808, 6.244371, 10.513692], [-0.00219, 0.007818, 9.687603], [0.015925, 5.505577, 8.931532], [1.760431, 7.05821, 8.187159], [-0.015093, 0.815475, 7.378411], [0.016101, 6.337385, 6.485887], [1.760812, 0.068625, 5.960351], [1.76014, 5.639572, 4.854897], [1.760543, 3.269829, 4.874794]]}}, {"cell": "Σ5(210) tilt boundary with one Li", "site": "in place of one Co, 0.0 Å from site 5, 12 neighbours at 2.36–2.60 Å and the next at 3.41", "energy_from_the_grain_eV": 0.008, "dft_version": "0.2.0", "k_mesh": [5, 4, 2], "energy_eV": -446639.3786351383, "stress_GPa": [[1.5848, -0.0093, 0.0353], [-0.0093, 3.2485, 0.0188], [0.0353, 0.0188, 0.1444]], "total_site_moment_bohr_magnetons": 169.66, "start_made_by": "relaxation in the learned potential PET-OMat", "start_angstrom": {"symbols": ["Co", "Co", "Co", "Co", "Co", "Co", "Co", "Co", "Co", "Co", "Co", "Co", "Co", "Co", "Co", "Co", "Co", "Co", "Co", "Co", "Co", "Co", "Co", "Co", "Co", "Li", "Co", "Co", "Co", "Co", "Co", "Co", "Co", "Co", "Co", "Co", "Co", "Co", "Co", "Co", "Co", "Co", "Co", "Co", "Co", "Co", "Co", "Co", "Co", "Co", "Co", "Co", "Co", "Co", "Co", "Co", "Co", "Co", "Co", "Co", "Co", "Co", "Co", "Co", "Co", "Co", "Co", "Co", "Co", "Co", "Co", "Co", "Co", "Co", "Co", "Co", "Co", "Co", "Co", "Co", "Co", "Co", "Co", "Co", "Co", "Co", "Co", "Co"], "cell": [[7.0276, 0.0, 0.0], [0.0, 7.857096, 0.0], [-1.7569, -0.78571, 17.805987]], "positions": [[1.763736, 3.13912, 14.060477], [3.510487, 4.714001, 14.639064], [1.73229, 6.245857, 15.45477], [1.747346, 3.94723, 16.286633], [3.50983, 5.462285, 17.020423], [5.297579, -0.793046, 17.843548], [1.752534, 1.583904, 0.838016], [3.507002, 3.130159, 1.549201], [3.502942, 0.818603, 2.382957], [1.752977, 2.389761, 3.24279], [3.513755, 3.948535, 3.770773], [1.769311, 5.531094, 12.977279], [1.758231, 3.13038, 11.87901], [3.509755, 4.685598, 11.343266], [3.510203, 2.319407, 10.501173], [1.7513, 3.9486, 9.656647], [1.754043, 1.571744, 8.920527], [3.50973, 3.127239, 8.181355], [1.752943, 4.751699, 7.334244], [1.754147, 2.38598, 6.481368], [3.512041, 3.94238, 5.95432], [3.515108, 1.546423, 4.860463], [3.509867, 7.112923, 14.097606], [5.293255, 0.769146, 14.579956], [3.509914, 2.358001, 15.453239], [3.510095, 0.020426, 16.323205], [5.295486, 1.584463, 17.019078], [-0.003838, 3.134395, 17.818085], [3.513849, 5.503898, 0.824867], [5.266515, 7.076467, 1.519893], [5.266436, 4.74808, 2.365921], [3.515216, 6.31498, 3.225495], [5.267158, 0.013032, 3.765961], [3.509665, 1.596141, 12.98838], [3.509922, 7.054073, 11.90939], [5.263283, 0.757616, 11.360945], [5.262563, 6.250819, 10.504723], [3.510803, 0.014511, 9.669026], [3.510396, 5.501856, 8.916157], [5.266749, 7.055615, 8.181989], [3.511907, 0.820749, 7.340818], [3.509804, 6.315336, 6.479936], [5.268305, 0.012521, 5.952568], [5.268926, 5.47787, 4.854095], [5.256647, 3.138433, 14.06039], [-0.003925, 4.693226, 14.600153], [5.287309, 6.246387, 15.455077], [5.272645, 3.947125, 16.286283], [-0.003712, 5.485108, 17.014562], [1.721671, -0.792356, 17.84318], [5.266792, 1.590689, 0.868195], [-0.001402, 3.130238, 1.549011], [0.003226, 0.818866, 2.382837], [5.266581, 2.388396, 3.220138], [-0.007657, 3.948481, 3.770103], [5.250806, 5.532276, 12.977453], [5.262604, 3.13092, 11.878928], [-0.004114, 4.687489, 11.371544], [-0.003591, 2.321124, 10.503662], [5.269452, 3.948458, 9.656133], [5.266986, 1.572119, 8.92247], [-0.002461, 3.126073, 8.180839], [5.268225, 4.752275, 7.33471], [5.266274, 2.384764, 6.489903], [-0.003865, 3.940954, 5.953816], [-0.007681, 1.547534, 4.85963], [-0.003129, 7.05843, 14.060928], [1.726423, 0.769896, 14.580969], [-0.00357, 2.343299, 15.45407], [-0.00483, 0.017808, 16.287683], [1.724035, 1.584408, 17.019467], [3.509836, 3.124331, 17.807816], [-0.007984, 5.503559, 0.824475], [1.752979, 7.058904, 1.540131], [1.753095, 4.745473, 2.373567], [-0.009641, 6.31514, 3.223274], [1.752852, 0.006785, 3.775527], [-0.00317, 1.608566, 12.976196], [-0.003186, 7.056415, 11.879811], [1.756141, 0.757945, 11.358225], [1.757649, 6.250518, 10.504856], [-0.003583, 0.01954, 9.659786], [-0.003351, 5.502378, 8.923325], [1.754523, 7.054788, 8.183335], [-0.004231, 0.822751, 7.337924], [-0.003144, 6.314413, 6.485481], [1.753675, 0.016036, 5.958467], [1.752084, 5.475612, 4.854229]]}, "relaxed_by_dft_angstrom": {"symbols": ["Co", "Co", "Co", "Co", "Co", "Co", "Co", "Co", "Co", "Co", "Co", "Co", "Co", "Co", "Co", "Co", "Co", "Co", "Co", "Co", "Co", "Co", "Co", "Co", "Co", "Li", "Co", "Co", "Co", "Co", "Co", "Co", "Co", "Co", "Co", "Co", "Co", "Co", "Co", "Co", "Co", "Co", "Co", "Co", "Co", "Co", "Co", "Co", "Co", "Co", "Co", "Co", "Co", "Co", "Co", "Co", "Co", "Co", "Co", "Co", "Co", "Co", "Co", "Co", "Co", "Co", "Co", "Co", "Co", "Co", "Co", "Co", "Co", "Co", "Co", "Co", "Co", "Co", "Co", "Co", "Co", "Co", "Co", "Co", "Co", "Co", "Co", "Co"], "cell": [[7.0276, 0.0, 0.0], [0.0, 7.857096, 0.0], [-1.7569, -0.78571, 17.805987]], "positions": [[1.764139, 3.153707, 14.061935], [3.510225, 4.713898, 14.639937], [1.736876, 6.251112, 15.457401], [1.741989, 3.94612, 16.294226], [3.510015, 5.476302, 17.023376], [5.289228, -0.79327, 17.836639], [1.753243, 1.582999, 0.837863], [3.504863, 3.12992, 1.544563], [3.500539, 0.818215, 2.380792], [1.75298, 2.386046, 3.240658], [3.517444, 3.94005, 3.770094], [1.764544, 5.537044, 12.985527], [1.758682, 3.132295, 11.8805], [3.510003, 4.685502, 11.347014], [3.509663, 2.322359, 10.495789], [1.75009, 3.946691, 9.657178], [1.753202, 1.571115, 8.919502], [3.510235, 3.127294, 8.181123], [1.753194, 4.750146, 7.337716], [1.754941, 2.383642, 6.481234], [3.510555, 3.941145, 5.953512], [3.515459, 1.544056, 4.858122], [3.510273, 7.103355, 14.092666], [5.288357, 0.781721, 14.58496], [3.510212, 2.354806, 15.450606], [3.509899, 0.019819, 16.322659], [5.287336, 1.573066, 17.01251], [-0.003671, 3.138102, 17.81497], [3.509733, 5.502342, 0.825003], [5.266758, 7.068758, 1.529454], [5.267019, 4.750236, 2.366697], [3.516583, 6.312521, 3.231445], [5.267525, 0.016576, 3.763851], [3.510288, 1.598275, 12.988594], [3.509967, 7.050824, 11.907794], [5.259251, 0.759287, 11.361366], [5.263345, 6.252021, 10.50462], [3.510266, 0.014831, 9.666621], [3.510523, 5.49893, 8.918257], [5.266349, 7.055222, 8.182546], [3.511766, 0.820356, 7.338322], [3.509479, 6.311668, 6.481974], [5.2673, 0.009387, 5.951065], [5.268396, 5.478853, 4.856955], [5.256306, 3.154068, 14.06136], [-0.003604, 4.695339, 14.597648], [5.283126, 6.250954, 15.457508], [5.278211, 3.945773, 16.294121], [-0.003709, 5.481012, 17.023659], [1.730993, -0.793466, 17.836572], [5.266886, 1.584232, 0.849848], [0.001327, 3.130218, 1.544652], [0.005745, 0.818387, 2.380214], [5.266929, 2.386515, 3.219177], [-0.011177, 3.939822, 3.770602], [5.255282, 5.536984, 12.98517], [5.260967, 3.132215, 11.879862], [-0.003812, 4.688739, 11.371286], [-0.003521, 2.318878, 10.508281], [5.270228, 3.946881, 9.656374], [5.267182, 1.571364, 8.921256], [-0.003384, 3.125532, 8.181566], [5.267668, 4.751301, 7.334828], [5.266127, 2.384261, 6.48583], [-0.00343, 3.939771, 5.954858], [-0.008493, 1.545415, 4.858231], [-0.003999, 7.062405, 14.061578], [1.731678, 0.781358, 14.583667], [-0.00387, 2.350459, 15.445512], [-0.003498, 0.017358, 16.28452], [1.732675, 1.573011, 17.012138], [3.509997, 3.128425, 17.809144], [-0.003501, 5.502366, 0.824579], [1.753269, 7.060094, 1.543123], [1.753085, 4.743505, 2.377597], [-0.010364, 6.312374, 3.229901], [1.752487, 0.006998, 3.774507], [-0.00418, 1.610043, 12.972052], [-0.003953, 7.068348, 11.881374], [1.760656, 0.759171, 11.362342], [1.75671, 6.251907, 10.505533], [-0.003795, 0.017393, 9.655355], [-0.003857, 5.500558, 8.924563], [1.754306, 7.054662, 8.184331], [-0.004777, 0.82213, 7.334677], [-0.002161, 6.312486, 6.484573], [1.753644, 0.011215, 5.956365], [1.752387, 5.467639, 4.860229]]}}, {"cell": "clean Σ5(310) tilt boundary", "dft_version": "0.2.0", "k_mesh": [5, 4, 2], "energy_eV": -492618.604804432, "stress_GPa": [[0.0488, 0.0481, -0.0132], [0.0481, 1.1617, 0.0395], [-0.0132, 0.0395, 0.5342]], "total_site_moment_bohr_magnetons": 187.54, "start_made_by": "relaxation in the learned potential PET-OMat", "start_angstrom": {"symbols": ["Co", "Co", "Co", "Co", "Co", "Co", "Co", "Co", "Co", "Co", "Co", "Co", "Co", "Co", "Co", "Co", "Co", "Co", "Co", "Co", "Co", "Co", "Co", "Co", "Co", "Co", "Co", "Co", "Co", "Co", "Co", "Co", "Co", "Co", "Co", "Co", "Co", "Co", "Co", "Co", "Co", "Co", "Co", "Co", "Co", "Co", "Co", "Co", "Co", "Co", "Co", "Co", "Co", "Co", "Co", "Co", "Co", "Co", "Co", "Co", "Co", "Co", "Co", "Co", "Co", "Co", "Co", "Co", "Co", "Co", "Co", "Co", "Co", "Co", "Co", "Co", "Co", "Co", "Co", "Co", "Co", "Co", "Co", "Co", "Co", "Co", "Co", "Co", "Co", "Co", "Co", "Co", "Co", "Co", "Co", "Co"], "cell": [[3.5138, 5.555806, 0.0], [-7.0276, 5.555806, 0.0], [0.0, 1.111161, 18.178242]], "positions": [[-2.636704, 10.810594, 14.196378], [-0.879789, 6.961, 14.578898], [-2.636742, 8.63243, 15.111154], [-4.393464, 4.709042, 15.663759], [-6.150515, 6.427801, 16.287619], [-0.879741, 8.071929, 16.793511], [-2.636578, 9.732866, 17.362056], [-4.393451, 5.840292, 17.896879], [-2.637217, 6.413641, 0.308053], [-0.88029, 8.076872, 0.842876], [-2.637127, 9.737809, 1.411421], [-0.880153, 5.826131, 1.917313], [-2.637203, 7.544891, 2.541173], [-0.880126, 9.177308, 3.093778], [-6.150879, 5.292933, 3.626034], [-0.880163, 6.999144, 4.008554], [-2.636998, 7.456499, 13.091003], [-0.879883, 9.191153, 13.092301], [-2.636728, 10.813626, 11.986656], [-0.880039, 6.962441, 11.600728], [-2.63668, 8.631593, 11.071899], [-4.393859, 4.705992, 10.527777], [-2.637061, 6.431985, 9.886999], [-0.880114, 8.075699, 9.394376], [-2.636754, 9.734039, 8.810556], [-4.393606, 5.821948, 8.317933], [-2.636809, 7.547941, 7.677155], [-0.880188, 9.178145, 7.133033], [-6.150629, 5.291491, 6.604204], [-0.88014, 6.996112, 6.218275], [-2.636985, 8.618585, 5.112631], [-4.39367, 4.797433, 5.113929], [0.877096, 5.254789, 14.196378], [-4.393589, 6.961, 14.578898], [0.877058, 3.076624, 15.111154], [-4.393464, 10.264847, 15.663759], [0.877085, 6.427801, 16.287619], [-4.393541, 8.071929, 16.793511], [0.877222, 4.177061, 17.362056], [2.634149, 5.840292, 17.896879], [-6.151017, 6.413641, 0.308053], [-4.39409, 8.076872, 0.842876], [0.876673, 4.182003, 1.411421], [-4.393953, 5.826131, 1.917313], [0.876597, 1.989085, 2.541173], [-4.393926, 9.177308, 3.093778], [0.876721, 5.292933, 3.626034], [-4.393963, 6.999144, 4.008554], [-6.150798, 7.456499, 13.091003], [-4.393683, 9.191153, 13.092301], [0.877072, 5.257821, 11.986656], [-4.393839, 6.962441, 11.600728], [0.87712, 3.075787, 11.071899], [-4.393859, 10.261798, 10.527777], [-6.150861, 6.431985, 9.886999], [-4.393914, 8.075699, 9.394376], [0.877046, 4.178233, 8.810556], [2.633994, 5.821948, 8.317933], [0.876991, 1.992135, 7.677155], [-4.393988, 9.178145, 7.133033], [0.876971, 5.291491, 6.604204], [-4.39394, 6.996112, 6.218275], [0.876815, 3.062779, 5.112631], [2.63393, 4.797433, 5.113929], [-2.636704, 5.254789, 14.196378], [2.634011, 6.961, 14.578898], [-2.636742, 3.076624, 15.111154], [-0.879664, 4.709042, 15.663759], [-2.636715, 6.427801, 16.287619], [-0.879741, 2.516124, 16.793511], [-2.636578, 4.177061, 17.362056], [-0.879651, 5.840292, 17.896879], [0.876583, 6.413641, 0.308053], [-0.88029, 2.521066, 0.842876], [-2.637127, 4.182003, 1.411421], [2.633647, 5.826131, 1.917313], [0.876597, 7.544891, 2.541173], [-0.880126, 3.621503, 3.093778], [-2.637079, 5.292933, 3.626034], [-0.880163, 1.443338, 4.008554], [0.876802, 7.456499, 13.091003], [-0.879883, 3.635347, 13.092301], [-2.636728, 5.257821, 11.986656], [2.633761, 6.962441, 11.600728], [-2.63668, 3.075787, 11.071899], [-0.880059, 4.705992, 10.527777], [0.876739, 6.431985, 9.886999], [-0.880114, 2.519893, 9.394376], [-2.636754, 4.178233, 8.810556], [-0.879806, 5.821948, 8.317933], [0.876991, 7.547941, 7.677155], [-0.880188, 3.62234, 7.133033], [-2.636829, 5.291491, 6.604204], [-0.88014, 1.440306, 6.218275], [-2.636985, 3.062779, 5.112631], [-0.87987, 4.797433, 5.113929]]}, "relaxed_by_dft_angstrom": {"symbols": ["Co", "Co", "Co", "Co", "Co", "Co", "Co", "Co", "Co", "Co", "Co", "Co", "Co", "Co", "Co", "Co", "Co", "Co", "Co", "Co", "Co", "Co", "Co", "Co", "Co", "Co", "Co", "Co", "Co", "Co", "Co", "Co", "Co", "Co", "Co", "Co", "Co", "Co", "Co", "Co", "Co", "Co", "Co", "Co", "Co", "Co", "Co", "Co", "Co", "Co", "Co", "Co", "Co", "Co", "Co", "Co", "Co", "Co", "Co", "Co", "Co", "Co", "Co", "Co", "Co", "Co", "Co", "Co", "Co", "Co", "Co", "Co", "Co", "Co", "Co", "Co", "Co", "Co", "Co", "Co", "Co", "Co", "Co", "Co", "Co", "Co", "Co", "Co", "Co", "Co", "Co", "Co", "Co", "Co", "Co", "Co"], "cell": [[3.5138, 5.555806, 0.0], [-7.0276, 5.555806, 0.0], [0.0, 1.111161, 18.178242]], "positions": [[-2.636446, 10.809522, 14.195969], [-0.879503, 6.940236, 14.581838], [-2.636291, 8.62345, 15.123669], [-4.393398, 4.700156, 15.673595], [-6.150312, 6.422511, 16.290955], [-0.879608, 8.066246, 16.784538], [-2.636683, 9.733011, 17.356532], [-4.393758, 5.841734, 17.901857], [-2.63691, 6.412199, 0.303075], [-0.880185, 8.076727, 0.8484], [-2.63726, 9.743492, 1.420394], [-0.880355, 5.831422, 1.913977], [-2.63727, 7.553777, 2.531337], [-0.880577, 9.186288, 3.081263], [-6.151165, 5.313697, 3.623094], [-0.880422, 7.000217, 4.008963], [-2.636435, 7.434305, 13.09108], [-0.879287, 9.23445, 13.08801], [-2.636367, 10.818494, 11.985196], [-0.879501, 6.948737, 11.59576], [-2.636293, 8.628003, 11.05985], [-4.393476, 4.69969, 10.51775], [-2.636699, 6.430099, 9.886192], [-0.87992, 8.073597, 9.393431], [-2.636948, 9.736141, 8.811501], [-4.393969, 5.823833, 8.31874], [-2.637192, 7.554242, 7.687182], [-0.880575, 9.181736, 7.145081], [-6.151167, 5.305195, 6.609172], [-0.8805, 6.991244, 6.219736], [-2.637581, 8.575288, 5.116922], [-4.394232, 4.819628, 5.113852], [0.877354, 5.253716, 14.195969], [-4.393303, 6.940236, 14.581838], [0.877509, 3.067644, 15.123669], [-4.393398, 10.255962, 15.673595], [0.877288, 6.422511, 16.290955], [-4.393408, 8.066246, 16.784538], [0.877117, 4.177205, 17.356532], [2.633842, 5.841734, 17.901857], [-6.15071, 6.412199, 0.303075], [-4.393985, 8.076727, 0.8484], [0.87654, 4.187686, 1.420394], [-4.394155, 5.831422, 1.913977], [0.87653, 1.997971, 2.531337], [-4.394377, 9.186288, 3.081263], [0.876435, 5.313697, 3.623094], [-4.394222, 7.000217, 4.008963], [-6.150235, 7.434305, 13.09108], [-4.393087, 9.23445, 13.08801], [0.877433, 5.262688, 11.985196], [-4.393301, 6.948737, 11.59576], [0.877507, 3.072197, 11.05985], [-4.393476, 10.255496, 10.51775], [-6.150499, 6.430099, 9.886192], [-4.39372, 8.073597, 9.393431], [0.876852, 4.180335, 8.811501], [2.633631, 5.823833, 8.31874], [0.876608, 1.998436, 7.687182], [-4.394375, 9.181736, 7.145081], [0.876433, 5.305195, 6.609172], [-4.3943, 6.991244, 6.219736], [0.876219, 3.019482, 5.116922], [2.633368, 4.819628, 5.113852], [-2.636446, 5.253716, 14.195969], [2.634297, 6.940236, 14.581838], [-2.636291, 3.067644, 15.123669], [-0.879598, 4.700156, 15.673595], [-2.636512, 6.422511, 16.290955], [-0.879608, 2.51044, 16.784538], [-2.636683, 4.177205, 17.356532], [-0.879958, 5.841734, 17.901857], [0.87689, 6.412199, 0.303075], [-0.880185, 2.520921, 0.8484], [-2.63726, 4.187686, 1.420394], [2.633445, 5.831422, 1.913977], [0.87653, 7.553777, 2.531337], [-0.880577, 3.630482, 3.081263], [-2.637365, 5.313697, 3.623094], [-0.880422, 1.444411, 4.008963], [0.877365, 7.434305, 13.09108], [-0.879287, 3.678644, 13.08801], [-2.636367, 5.262688, 11.985196], [2.634299, 6.948737, 11.59576], [-2.636293, 3.072197, 11.05985], [-0.879676, 4.69969, 10.51775], [0.877101, 6.430099, 9.886192], [-0.87992, 2.517791, 9.393431], [-2.636948, 4.180335, 8.811501], [-0.880169, 5.823833, 8.31874], [0.876608, 7.554242, 7.687182], [-0.880575, 3.62593, 7.145081], [-2.637367, 5.305195, 6.609172], [-0.8805, 1.435438, 6.219736], [-2.637581, 3.019482, 5.116922], [-0.880432, 4.819628, 5.113852]]}}, {"cell": "Σ5(310) tilt boundary with one Li", "site": "in place of one Co, 0.1 Å from site 2, 14 neighbours at 2.57–2.81 Å and the next at 3.46", "energy_from_the_grain_eV": -0.508, "dft_version": "0.2.0", "k_mesh": [5, 4, 2], "energy_eV": -487692.06961032207, "stress_GPa": [[-0.4632, 0.0553, -0.0162], [0.0553, 0.7238, 0.02], [-0.0162, 0.02, -0.0733]], "total_site_moment_bohr_magnetons": 185.23, "start_made_by": "relaxation in the learned potential PET-OMat", "start_angstrom": {"symbols": ["Co", "Co", "Co", "Co", "Co", "Co", "Co", "Co", "Co", "Co", "Co", "Co", "Co", "Co", "Co", "Co", "Co", "Co", "Co", "Co", "Co", "Co", "Co", "Co", "Co", "Co", "Co", "Co", "Co", "Co", "Co", "Co", "Co", "Co", "Co", "Co", "Co", "Co", "Co", "Co", "Co", "Co", "Co", "Co", "Co", "Co", "Co", "Co", "Co", "Co", "Co", "Co", "Co", "Co", "Co", "Co", "Co", "Co", "Co", "Co", "Co", "Co", "Co", "Co", "Co", "Co", "Co", "Co", "Co", "Co", "Co", "Co", "Co", "Co", "Co", "Co", "Co", "Co", "Co", "Co", "Co", "Li", "Co", "Co", "Co", "Co", "Co", "Co", "Co", "Co", "Co", "Co", "Co", "Co", "Co", "Co"], "cell": [[3.5138, 5.555806, 0.0], [-7.0276, 5.555806, 0.0], [0.0, 1.111161, 18.178242]], "positions": [[-2.632971, 10.803129, 14.200179], [-0.87511, 6.902058, 14.560481], [-2.627448, 8.616813, 15.128704], [-4.409105, 4.703576, 15.70221], [-6.141931, 6.420232, 16.309069], [-0.881377, 8.059318, 16.78588], [-2.634738, 9.730953, 17.374638], [-4.393378, 5.844689, 17.918643], [-2.635448, 6.410367, 0.315648], [-0.879867, 8.075716, 0.85672], [-2.635946, 9.74684, 1.430447], [-0.879197, 5.834515, 1.923641], [-2.636446, 7.558, 2.538449], [-0.880095, 9.190503, 3.087172], [-6.150876, 5.319162, 3.629701], [-0.879875, 7.004933, 4.013455], [-2.640712, 7.447288, 13.09563], [-0.848894, 9.215156, 13.091033], [-2.632205, 10.813073, 11.991919], [-0.874831, 6.913618, 11.625139], [-2.627059, 8.62252, 11.064204], [-4.408683, 4.704323, 10.500368], [-2.638951, 6.436507, 9.886846], [-0.881552, 8.069069, 9.401976], [-2.633991, 9.737418, 8.803833], [-4.392435, 5.829232, 8.311851], [-2.63477, 7.55543, 7.684309], [-0.879397, 9.183749, 7.146379], [-6.150671, 5.311991, 6.60696], [-0.876237, 6.995237, 6.221539], [-2.636318, 8.579645, 5.119489], [-4.394089, 4.824206, 5.117019], [0.926492, 5.267199, 14.209808], [-4.404018, 6.944462, 14.582576], [0.902813, 3.073475, 15.155411], [-4.371999, 10.255885, 15.700927], [0.874216, 6.420029, 16.31298], [-4.390071, 8.064889, 16.795108], [0.881859, 4.181489, 17.372354], [2.637593, 5.847943, 17.914422], [-6.150583, 6.41652, 0.312733], [-4.392504, 8.079341, 0.858699], [0.877853, 4.191231, 1.42904], [-4.393493, 5.835585, 1.923616], [0.877336, 2.002833, 2.538612], [-4.393173, 9.190835, 3.087448], [0.876977, 5.318483, 3.628626], [-4.393006, 7.005339, 4.013322], [-6.189712, 7.438024, 13.095485], [-4.427532, 9.219466, 13.090194], [0.92605, 5.277883, 11.982255], [-4.403955, 6.955279, 11.60263], [0.901568, 3.079942, 11.037647], [-4.371728, 10.256176, 10.502126], [-6.141675, 6.429962, 9.878346], [-4.389723, 8.074982, 9.392267], [0.882619, 4.187736, 8.805831], [2.638142, 5.832698, 8.31707], [0.876904, 2.005542, 7.687838], [-4.391373, 9.187099, 7.14516], [0.877615, 5.311268, 6.609241], [-4.393453, 6.998143, 6.221167], [0.877442, 3.024068, 5.11938], [2.6334, 4.825151, 5.116576], [-2.684575, 5.265003, 14.208545], [2.641986, 6.931543, 14.625545], [-2.66694, 3.062378, 15.151274], [-0.88192, 4.719116, 15.706197], [-2.639186, 6.426868, 16.300697], [-0.878831, 2.521156, 16.786723], [-2.641749, 4.181137, 17.370627], [-0.882026, 5.840615, 17.91298], [0.877821, 6.415158, 0.311373], [-0.880368, 2.522497, 0.857333], [-2.637112, 4.188811, 1.430799], [2.634031, 5.835376, 1.922877], [0.876852, 7.557554, 2.539232], [-0.879315, 3.634661, 3.086556], [-2.636908, 5.318207, 3.629269], [-0.879363, 1.449681, 4.013352], [0.919885, 7.443918, 13.095696], [-0.875839, 3.822543, 13.091701], [-2.683595, 5.27599, 11.983329], [2.642217, 6.941495, 11.560273], [-2.664991, 3.068937, 11.04179], [-0.881659, 4.720116, 10.497229], [0.87418, 6.429922, 9.874746], [-0.87862, 2.531803, 9.401005], [-2.641773, 4.187258, 8.807217], [-0.882937, 5.824297, 8.317576], [0.878222, 7.559698, 7.690653], [-0.88014, 3.630306, 7.146432], [-2.637206, 5.309596, 6.605838], [-0.880067, 1.441294, 6.22179], [-2.636386, 3.023746, 5.117592], [-0.878994, 4.823913, 5.116851]]}, "relaxed_by_dft_angstrom": {"symbols": ["Co", "Co", "Co", "Co", "Co", "Co", "Co", "Co", "Co", "Co", "Co", "Co", "Co", "Co", "Co", "Co", "Co", "Co", "Co", "Co", "Co", "Co", "Co", "Co", "Co", "Co", "Co", "Co", "Co", "Co", "Co", "Co", "Co", "Co", "Co", "Co", "Co", "Co", "Co", "Co", "Co", "Co", "Co", "Co", "Co", "Co", "Co", "Co", "Co", "Co", "Co", "Co", "Co", "Co", "Co", "Co", "Co", "Co", "Co", "Co", "Co", "Co", "Co", "Co", "Co", "Co", "Co", "Co", "Co", "Co", "Co", "Co", "Co", "Co", "Co", "Co", "Co", "Co", "Co", "Co", "Co", "Li", "Co", "Co", "Co", "Co", "Co", "Co", "Co", "Co", "Co", "Co", "Co", "Co", "Co", "Co"], "cell": [[3.5138, 5.555806, 0.0], [-7.0276, 5.555806, 0.0], [0.0, 1.111161, 18.178242]], "positions": [[-2.631143, 10.798344, 14.203947], [-0.881363, 6.909363, 14.569181], [-2.627667, 8.619656, 15.135075], [-4.405455, 4.702884, 15.699425], [-6.14093, 6.421615, 16.309606], [-0.883065, 8.06083, 16.794794], [-2.633708, 9.731234, 17.377599], [-4.392795, 5.845737, 17.919297], [-2.634717, 6.4107, 0.31893], [-0.87936, 8.077126, 0.861471], [-2.635992, 9.748241, 1.43278], [-0.87873, 5.835023, 1.924569], [-2.636276, 7.558462, 2.541128], [-0.880467, 9.19126, 3.090151], [-6.151295, 5.319502, 3.629498], [-0.879002, 7.005924, 4.011426], [-2.646932, 7.467818, 13.096612], [-0.832086, 9.225587, 13.092997], [-2.62956, 10.806281, 11.986724], [-0.8815, 6.915588, 11.619812], [-2.626484, 8.623396, 11.058323], [-4.404766, 4.70244, 10.501091], [-2.638993, 6.429905, 9.88103], [-0.882553, 8.068375, 9.393054], [-2.632827, 9.736412, 8.799795], [-4.391431, 5.830654, 8.309055], [-2.632969, 7.553139, 7.678452], [-0.878409, 9.185642, 7.140081], [-6.15095, 5.312305, 6.607107], [-0.8744, 6.998527, 6.217941], [-2.635836, 8.581213, 5.114828], [-4.394893, 4.830492, 5.11561], [0.931695, 5.268398, 14.2081], [-4.398282, 6.955568, 14.594362], [0.909683, 3.075821, 15.155258], [-4.374285, 10.262954, 15.700297], [0.874166, 6.41902, 16.310281], [-4.388461, 8.068165, 16.805497], [0.885132, 4.182331, 17.373561], [2.638256, 5.851591, 17.913078], [-6.151213, 6.418016, 0.313878], [-4.391715, 8.080731, 0.862125], [0.877911, 4.191583, 1.430287], [-4.39308, 5.835928, 1.924786], [0.877078, 2.003612, 2.540634], [-4.39291, 9.191517, 3.089839], [0.878363, 5.317641, 3.628688], [-4.393793, 7.007189, 4.012561], [-6.156654, 7.399079, 13.095152], [-4.436754, 9.236638, 13.092999], [0.928596, 5.274626, 11.982754], [-4.397517, 6.963464, 11.593468], [0.908339, 3.078409, 11.036471], [-4.373928, 10.260801, 10.502653], [-6.14, 6.428603, 9.877787], [-4.389213, 8.075819, 9.382132], [0.884023, 4.186355, 8.804242], [2.637875, 5.834932, 8.318444], [0.874319, 2.004702, 7.686176], [-4.392544, 9.187572, 7.142046], [0.877969, 5.308066, 6.610313], [-4.394955, 7.001242, 6.220239], [0.876435, 3.024094, 5.119353], [2.633664, 4.828324, 5.116317], [-2.69219, 5.278529, 14.203702], [2.641676, 6.944636, 14.621933], [-2.673517, 3.066454, 15.151682], [-0.882288, 4.722907, 15.709996], [-2.639687, 6.42226, 16.306597], [-0.878281, 2.522761, 16.791038], [-2.644355, 4.179768, 17.373257], [-0.882097, 5.84031, 17.914817], [0.878369, 6.414052, 0.311121], [-0.880074, 2.523167, 0.857026], [-2.636703, 4.189329, 1.432788], [2.633923, 5.836023, 1.923221], [0.878193, 7.558484, 2.541186], [-0.878714, 3.635671, 3.089981], [-2.635846, 5.317748, 3.629693], [-0.879236, 1.450548, 4.012876], [0.891713, 7.410506, 13.095555], [-0.88237, 3.747093, 13.097707], [-2.690434, 5.286303, 11.987236], [2.641005, 6.949279, 11.565617], [-2.673513, 3.069133, 11.039529], [-0.88348, 4.720467, 10.489198], [0.871934, 6.42454, 9.877241], [-0.879192, 2.52805, 9.397211], [-2.645153, 4.184663, 8.80306], [-0.883887, 5.823452, 8.313389], [0.877474, 7.555688, 7.691075], [-0.881986, 3.629383, 7.146246], [-2.635962, 5.309757, 6.602691], [-0.882931, 1.441858, 6.220875], [-2.636263, 3.025997, 5.115717], [-0.8768, 4.827537, 5.117096]]}}, {"cell": "Σ5(310) tilt boundary with one Li", "site": "in place of one Co, 0.1 Å from site 5, 12 neighbours at 2.36–2.95 Å and the next at 3.47", "energy_from_the_grain_eV": -0.115, "dft_version": "0.2.0", "k_mesh": [5, 4, 2], "energy_eV": -487691.6815750958, "stress_GPa": [[0.0067, 0.05, -0.0252], [0.05, 1.0144, 0.2787], [-0.0252, 0.2787, 0.3807]], "total_site_moment_bohr_magnetons": 185.3, "start_made_by": "relaxation in the learned potential PET-OMat", "start_angstrom": {"symbols": ["Co", "Co", "Co", "Co", "Co", "Co", "Co", "Co", "Co", "Co", "Co", "Co", "Co", "Co", "Co", "Co", "Co", "Co", "Co", "Co", "Co", "Co", "Co", "Co", "Co", "Co", "Co", "Co", "Co", "Co", "Co", "Co", "Co", "Li", "Co", "Co", "Co", "Co", "Co", "Co", "Co", "Co", "Co", "Co", "Co", "Co", "Co", "Co", "Co", "Co", "Co", "Co", "Co", "Co", "Co", "Co", "Co", "Co", "Co", "Co", "Co", "Co", "Co", "Co", "Co", "Co", "Co", "Co", "Co", "Co", "Co", "Co", "Co", "Co", "Co", "Co", "Co", "Co", "Co", "Co", "Co", "Co", "Co", "Co", "Co", "Co", "Co", "Co", "Co", "Co", "Co", "Co", "Co", "Co", "Co", "Co"], "cell": [[3.5138, 5.555806, 0.0], [-7.0276, 5.555806, 0.0], [0.0, 1.111161, 18.178242]], "positions": [[-2.674499, 10.776952, 14.204916], [-0.889354, 6.935016, 14.581167], [-2.633754, 8.609402, 15.140965], [-4.399506, 4.64473, 15.669715], [-6.171676, 6.399214, 16.301824], [-0.875915, 8.054885, 16.790988], [-2.634454, 9.723673, 17.36822], [-4.392779, 5.836307, 17.879395], [-2.630075, 6.405164, 0.313015], [-0.876156, 8.073757, 0.852949], [-2.634572, 9.736202, 1.422427], [-0.877772, 5.827058, 1.918522], [-2.636643, 7.550358, 2.533487], [-0.879705, 9.184955, 3.086674], [-6.149022, 5.311549, 3.62284], [-0.882354, 6.999977, 4.013029], [-2.653821, 7.442277, 13.095645], [-0.879145, 9.258034, 13.114421], [-2.607457, 10.849523, 11.997439], [-0.890149, 6.971241, 11.61295], [-2.62879, 8.655943, 11.062262], [-4.386968, 4.722895, 10.513804], [-2.631884, 6.452068, 9.890024], [-0.877101, 8.092963, 9.400451], [-2.634139, 9.757199, 8.815367], [-4.391496, 5.845646, 8.321636], [-2.634762, 7.572009, 7.691271], [-0.878544, 9.196801, 7.151034], [-6.149358, 5.322844, 6.611196], [-0.878117, 7.004147, 6.223857], [-2.635966, 8.582927, 5.11996], [-4.39294, 4.82711, 5.117666], [0.885292, 5.252027, 14.191556], [-4.396847, 6.883367, 14.581567], [0.86398, 3.069534, 15.135536], [-4.407685, 10.217528, 15.683546], [0.881895, 6.408322, 16.291264], [-4.397655, 8.06614, 16.827368], [0.87296, 4.169003, 17.378149], [2.635, 5.830919, 17.905082], [-6.156553, 6.402731, 0.315387], [-4.392863, 8.066366, 0.851509], [0.878006, 4.181012, 1.431882], [-4.393202, 5.822349, 1.911395], [0.877777, 1.993835, 2.534351], [-4.392902, 9.186297, 3.089995], [0.875551, 5.314065, 3.629226], [-4.392517, 6.998363, 4.009431], [-6.129883, 7.447098, 13.096194], [-4.390264, 9.274489, 13.032718], [0.871987, 5.283691, 11.981202], [-4.391137, 6.989095, 11.569583], [0.875583, 3.096065, 11.059283], [-4.383281, 10.282331, 10.5279], [-6.152185, 6.452509, 9.885686], [-4.390275, 8.101932, 9.392225], [0.877338, 4.202492, 8.822136], [2.632621, 5.843013, 8.322888], [0.877905, 2.018216, 7.691192], [-4.392658, 9.198917, 7.148298], [0.876036, 5.319209, 6.610438], [-4.39199, 7.006883, 6.221425], [0.877062, 3.026825, 5.119685], [2.635499, 4.828447, 5.116751], [-2.605715, 5.22088, 14.216374], [2.64926, 6.931551, 14.580444], [-2.623429, 3.040407, 15.136436], [-0.857406, 4.683206, 15.683201], [-2.617697, 6.404927, 16.30394], [-0.875903, 2.498227, 16.795539], [-2.633547, 4.166906, 17.35846], [-0.880696, 5.830412, 17.906694], [0.878168, 6.403433, 0.3079], [-0.8838, 2.514754, 0.857542], [-2.638677, 4.182147, 1.421206], [2.632067, 5.824211, 1.920867], [0.876336, 7.550335, 2.538099], [-0.880093, 3.630429, 3.086195], [-2.637893, 5.311306, 3.62186], [-0.877561, 1.445687, 4.012862], [0.876378, 7.440897, 13.097178], [-0.878437, 3.687088, 13.083609], [-2.654056, 5.286745, 12.006067], [2.644723, 6.969777, 11.612526], [-2.637629, 3.091916, 11.071108], [-0.892093, 4.724533, 10.527438], [0.877816, 6.454028, 9.895205], [-0.88209, 2.538721, 9.402338], [-2.635535, 4.198968, 8.815401], [-0.877712, 5.84196, 8.323995], [0.877434, 7.570725, 7.691909], [-0.879135, 3.640966, 7.152444], [-2.636914, 5.321481, 6.612084], [-0.87938, 1.449326, 6.224328], [-2.637009, 3.02509, 5.120286], [-0.882518, 4.825869, 5.118019]]}, "relaxed_by_dft_angstrom": {"symbols": ["Co", "Co", "Co", "Co", "Co", "Co", "Co", "Co", "Co", "Co", "Co", "Co", "Co", "Co", "Co", "Co", "Co", "Co", "Co", "Co", "Co", "Co", "Co", "Co", "Co", "Co", "Co", "Co", "Co", "Co", "Co", "Co", "Co", "Li", "Co", "Co", "Co", "Co", "Co", "Co", "Co", "Co", "Co", "Co", "Co", "Co", "Co", "Co", "Co", "Co", "Co", "Co", "Co", "Co", "Co", "Co", "Co", "Co", "Co", "Co", "Co", "Co", "Co", "Co", "Co", "Co", "Co", "Co", "Co", "Co", "Co", "Co", "Co", "Co", "Co", "Co", "Co", "Co", "Co", "Co", "Co", "Co", "Co", "Co", "Co", "Co", "Co", "Co", "Co", "Co", "Co", "Co", "Co", "Co", "Co", "Co"], "cell": [[3.5138, 5.555806, 0.0], [-7.0276, 5.555806, 0.0], [0.0, 1.111161, 18.178242]], "positions": [[-2.695581, 10.778598, 14.206068], [-0.879047, 6.934909, 14.596403], [-2.621929, 8.612451, 15.136118], [-4.399445, 4.657333, 15.665342], [-6.165095, 6.403324, 16.297077], [-0.87354, 8.062081, 16.805266], [-2.63314, 9.720687, 17.369577], [-4.392557, 5.833721, 17.883654], [-2.626714, 6.405931, 0.316047], [-0.875134, 8.076308, 0.854733], [-2.634272, 9.733963, 1.420416], [-0.877354, 5.825314, 1.922074], [-2.636123, 7.547033, 2.535638], [-0.879643, 9.183374, 3.088271], [-6.148899, 5.308239, 3.624269], [-0.883798, 6.999394, 4.0127], [-2.607487, 7.438141, 13.092156], [-0.869067, 9.257132, 13.11027], [-2.607821, 10.845947, 11.99974], [-0.881471, 6.971812, 11.598535], [-2.628441, 8.656577, 11.064912], [-4.387494, 4.726395, 10.518993], [-2.637235, 6.453144, 9.891382], [-0.877896, 8.094968, 9.396603], [-2.633924, 9.75539, 8.815871], [-4.392173, 5.844224, 8.320281], [-2.636767, 7.57043, 7.690797], [-0.881218, 9.196917, 7.148686], [-6.149186, 5.322468, 6.611792], [-0.88187, 7.004598, 6.222458], [-2.63637, 8.582029, 5.119433], [-4.393973, 4.829011, 5.118198], [0.89244, 5.247428, 14.190846], [-4.399268, 6.909858, 14.545577], [0.857463, 3.064573, 15.135479], [-4.408172, 10.200933, 15.692412], [0.884359, 6.407599, 16.294424], [-4.394366, 8.060954, 16.83018], [0.87384, 4.167254, 17.382813], [2.637651, 5.828193, 17.907039], [-6.157384, 6.40217, 0.316988], [-4.391038, 8.067, 0.855218], [0.879087, 4.179572, 1.43127], [-4.392294, 5.820199, 1.912513], [0.878838, 1.990774, 2.536072], [-4.394468, 9.186192, 3.091117], [0.877386, 5.313076, 3.631477], [-4.391516, 6.996994, 4.008954], [-6.179641, 7.445876, 13.092009], [-4.398059, 9.258755, 13.026407], [0.869254, 5.287084, 11.975727], [-4.393, 7.00287, 11.595407], [0.871282, 3.096278, 11.056478], [-4.38555, 10.280476, 10.524411], [-6.147628, 6.452268, 9.887752], [-4.391034, 8.099935, 9.394105], [0.876574, 4.200089, 8.820308], [2.63427, 5.842444, 8.322321], [0.878291, 2.017202, 7.689881], [-4.392185, 9.199141, 7.150499], [0.877663, 5.320458, 6.611029], [-4.393107, 7.008175, 6.220834], [0.878686, 3.027678, 5.116352], [2.637198, 4.825743, 5.119649], [-2.592742, 5.229594, 14.218809], [2.643327, 6.930318, 14.593631], [-2.625434, 3.048802, 15.138826], [-0.854694, 4.679959, 15.692435], [-2.623671, 6.412983, 16.298802], [-0.878929, 2.502838, 16.81013], [-2.632399, 4.169572, 17.359103], [-0.880462, 5.831112, 17.906606], [0.877718, 6.404069, 0.309868], [-0.883292, 2.516484, 0.858775], [-2.638175, 4.182394, 1.423068], [2.633063, 5.824703, 1.922244], [0.877554, 7.549657, 2.542342], [-0.876981, 3.628703, 3.089432], [-2.636574, 5.306022, 3.624177], [-0.875682, 1.442895, 4.012593], [0.880745, 7.435444, 13.10081], [-0.883749, 3.695361, 13.068848], [-2.657408, 5.286543, 12.006076], [2.637039, 6.967587, 11.594395], [-2.638062, 3.090998, 11.070972], [-0.893427, 4.724004, 10.523103], [0.8761, 6.450774, 9.883609], [-0.883601, 2.539404, 9.395255], [-2.638621, 4.197293, 8.812825], [-0.881153, 5.841821, 8.321882], [0.875942, 7.571926, 7.68643], [-0.880312, 3.641402, 7.14932], [-2.638149, 5.319413, 6.61129], [-0.878692, 1.450147, 6.222546], [-2.638026, 3.024146, 5.118336], [-0.881181, 4.827348, 5.119674]]}}, {"cell": "Σ5(310) tilt boundary with one Li", "site": "in place of one Co, 0.1 Å from site 3, with like sites only 2.21 Å apart, 10 neighbours at 2.22–2.63 Å and the next at 3.34", "energy_from_the_grain_eV": -0.07, "dft_version": "0.2.0", "k_mesh": [5, 4, 2], "energy_eV": -487691.63559986855, "stress_GPa": [[0.0437, 0.0628, 0.0104], [0.0628, 1.1643, -0.0948], [0.0104, -0.0948, 0.3523]], "total_site_moment_bohr_magnetons": 185.44, "start_made_by": "relaxation in the learned potential PET-OMat", "start_angstrom": {"symbols": ["Co", "Co", "Co", "Co", "Co", "Co", "Co", "Co", "Co", "Co", "Co", "Co", "Co", "Co", "Co", "Co", "Co", "Co", "Co", "Co", "Co", "Co", "Co", "Co", "Co", "Co", "Co", "Co", "Co", "Co", "Co", "Co", "Co", "Co", "Co", "Co", "Co", "Co", "Co", "Co", "Co", "Co", "Co", "Co", "Co", "Co", "Co", "Co", "Co", "Co", "Co", "Co", "Co", "Co", "Co", "Co", "Co", "Co", "Co", "Co", "Co", "Co", "Co", "Co", "Co", "Co", "Co", "Co", "Co", "Co", "Co", "Co", "Co", "Co", "Co", "Co", "Co", "Co", "Co", "Co", "Co", "Co", "Li", "Co", "Co", "Co", "Co", "Co", "Co", "Co", "Co", "Co", "Co", "Co", "Co", "Co"], "cell": [[3.5138, 5.555806, 0.0], [-7.0276, 5.555806, 0.0], [0.0, 1.111161, 18.178242]], "positions": [[-2.633209, 10.813602, 14.201446], [-0.877701, 6.947251, 14.579463], [-2.638721, 8.62486, 15.125985], [-4.391982, 4.703793, 15.677106], [-6.149412, 6.430022, 16.294999], [-0.881146, 8.072603, 16.788329], [-2.637932, 9.73995, 17.359875], [-4.394818, 5.847497, 17.910598], [-2.636016, 6.420336, 0.312223], [-0.8805, 8.082599, 0.85346], [-2.637777, 9.749149, 1.425117], [-0.879573, 5.837395, 1.920395], [-2.63707, 7.560047, 2.536672], [-0.879391, 9.192658, 3.084427], [-6.151077, 5.319347, 3.626935], [-0.879366, 7.007235, 4.013803], [-2.643328, 7.424891, 13.086261], [-0.907321, 9.215426, 13.140913], [-2.594457, 10.811151, 11.988956], [-0.866478, 6.969493, 11.596574], [-2.627379, 8.623852, 11.058646], [-4.402188, 4.69621, 10.474287], [-2.635227, 6.431389, 9.888555], [-0.879187, 8.066996, 9.388599], [-2.631948, 9.740305, 8.825738], [-4.39374, 5.832719, 8.320956], [-2.637883, 7.550407, 7.705325], [-0.88003, 9.185259, 7.150501], [-6.149708, 5.307003, 6.614331], [-0.881734, 6.997079, 6.223467], [-2.63694, 8.582, 5.117822], [-4.394368, 4.822832, 5.117568], [0.873541, 5.270239, 14.197229], [-4.390487, 6.948431, 14.58821], [0.879918, 3.079364, 15.13247], [-4.394787, 10.262334, 15.675325], [0.87533, 6.433427, 16.294393], [-4.391286, 8.072464, 16.792758], [0.877983, 4.185297, 17.362379], [2.633731, 5.84877, 17.9062], [-6.150776, 6.41865, 0.307843], [-4.394148, 8.083423, 0.854136], [0.877522, 4.193749, 1.426394], [-4.394081, 5.837363, 1.919048], [0.875967, 2.003998, 2.536172], [-4.394367, 9.192355, 3.085909], [0.876703, 5.320192, 3.628244], [-4.394448, 7.005863, 4.012561], [-6.144139, 7.428632, 13.105644], [-4.396694, 9.255342, 13.09566], [0.840385, 5.267869, 11.990187], [-4.406538, 6.968317, 11.589559], [0.872688, 3.071246, 11.074553], [-4.39188, 10.255782, 10.547137], [-6.155017, 6.432382, 9.890079], [-4.394316, 8.079312, 9.399077], [0.875818, 4.179545, 8.823714], [2.635699, 5.817967, 8.325743], [0.880688, 2.002063, 7.689335], [-4.389954, 9.180983, 7.142452], [0.877755, 5.306278, 6.616191], [-4.388974, 6.993084, 6.221581], [0.877424, 3.023864, 5.123977], [2.633937, 4.825087, 5.117798], [-2.63592, 5.301578, 14.224854], [2.630024, 6.946786, 14.590747], [-2.634666, 3.086232, 15.121521], [-0.879731, 4.704963, 15.675342], [-2.634717, 6.421902, 16.301494], [-0.87939, 2.51751, 16.789258], [-2.636902, 4.179189, 17.363585], [-0.878662, 5.847643, 17.911078], [0.876998, 6.41779, 0.308995], [-0.879597, 2.527118, 0.854089], [-2.636223, 4.193879, 1.425244], [2.633846, 5.837515, 1.919779], [0.877651, 7.559992, 2.536285], [-0.879796, 3.636726, 3.086678], [-2.637174, 5.32006, 3.628797], [-0.879518, 1.450745, 4.015706], [0.880308, 7.469929, 13.086614], [-0.843776, 3.650629, 13.127837], [-2.633732, 5.223532, 12.008932], [2.637566, 6.934972, 11.612247], [-2.632801, 3.040043, 11.021274], [-0.866181, 4.703046, 10.473151], [0.885803, 6.432848, 9.887662], [-0.874218, 2.512868, 9.395366], [-2.635073, 4.190326, 8.819495], [-0.877717, 5.827673, 8.316881], [0.87878, 7.55863, 7.689243], [-0.879573, 3.627853, 7.149232], [-2.637558, 5.306842, 6.612972], [-0.877651, 1.435527, 6.227763], [-2.635792, 3.023715, 5.123011], [-0.879217, 4.825706, 5.119077]]}, "relaxed_by_dft_angstrom": {"symbols": ["Co", "Co", "Co", "Co", "Co", "Co", "Co", "Co", "Co", "Co", "Co", "Co", "Co", "Co", "Co", "Co", "Co", "Co", "Co", "Co", "Co", "Co", "Co", "Co", "Co", "Co", "Co", "Co", "Co", "Co", "Co", "Co", "Co", "Co", "Co", "Co", "Co", "Co", "Co", "Co", "Co", "Co", "Co", "Co", "Co", "Co", "Co", "Co", "Co", "Co", "Co", "Co", "Co", "Co", "Co", "Co", "Co", "Co", "Co", "Co", "Co", "Co", "Co", "Co", "Co", "Co", "Co", "Co", "Co", "Co", "Co", "Co", "Co", "Co", "Co", "Co", "Co", "Co", "Co", "Co", "Co", "Co", "Li", "Co", "Co", "Co", "Co", "Co", "Co", "Co", "Co", "Co", "Co", "Co", "Co", "Co"], "cell": [[3.5138, 5.555806, 0.0], [-7.0276, 5.555806, 0.0], [0.0, 1.111161, 18.178242]], "positions": [[-2.644906, 10.817913, 14.202902], [-0.868574, 6.950129, 14.573085], [-2.646116, 8.625749, 15.123134], [-4.401575, 4.710715, 15.674268], [-6.148466, 6.43538, 16.301806], [-0.88458, 8.075542, 16.784936], [-2.63639, 9.742247, 17.363067], [-4.390337, 5.848029, 17.906646], [-2.63577, 6.419399, 0.309462], [-0.879576, 8.083307, 0.852583], [-2.636425, 9.750628, 1.423361], [-0.879706, 5.837838, 1.918366], [-2.636835, 7.559857, 2.535899], [-0.880435, 9.191501, 3.084624], [-6.149389, 5.318783, 3.625584], [-0.881569, 7.005733, 4.012034], [-2.65085, 7.414175, 13.093749], [-0.935667, 9.228015, 13.143396], [-2.596954, 10.818551, 11.988304], [-0.867337, 6.975518, 11.612861], [-2.631023, 8.623291, 11.066515], [-4.404063, 4.688627, 10.479047], [-2.632906, 6.421572, 9.909416], [-0.880754, 8.057453, 9.3859], [-2.633375, 9.727469, 8.826753], [-4.395931, 5.832031, 8.320699], [-2.637729, 7.544126, 7.702564], [-0.877627, 9.182766, 7.153482], [-6.146786, 5.300217, 6.615116], [-0.879089, 6.996097, 6.221439], [-2.638689, 8.574029, 5.117328], [-4.393674, 4.821731, 5.116832], [0.882395, 5.282073, 14.195031], [-4.401136, 6.946539, 14.583407], [0.888405, 3.082985, 15.132032], [-4.395372, 10.272523, 15.692797], [0.875234, 6.438198, 16.299928], [-4.390295, 8.075877, 16.793222], [0.877371, 4.187458, 17.36382], [2.633748, 5.853257, 17.910189], [-6.149929, 6.421037, 0.310155], [-4.393491, 8.084661, 0.854102], [0.876134, 4.194907, 1.426655], [-4.393214, 5.837271, 1.917589], [0.877182, 2.004767, 2.537139], [-4.393097, 9.192581, 3.086293], [0.878049, 5.317969, 3.629777], [-4.392982, 7.005071, 4.010658], [-6.150888, 7.423677, 13.107457], [-4.402857, 9.266646, 13.09673], [0.840128, 5.280402, 11.988751], [-4.402017, 6.965469, 11.599726], [0.881562, 3.070642, 11.073667], [-4.391352, 10.257421, 10.535335], [-6.156092, 6.428244, 9.886948], [-4.396728, 8.075131, 9.39859], [0.879731, 4.173451, 8.82091], [2.637606, 5.817252, 8.325773], [0.879213, 2.002046, 7.688058], [-4.390102, 9.177751, 7.142314], [0.877076, 5.299472, 6.613838], [-4.394156, 6.99059, 6.220118], [0.878606, 3.023024, 5.116887], [2.637492, 4.825379, 5.119397], [-2.635564, 5.283725, 14.224471], [2.631248, 6.953622, 14.60267], [-2.637252, 3.087951, 15.121822], [-0.869976, 4.716248, 15.672803], [-2.635705, 6.42769, 16.287701], [-0.877742, 2.525087, 16.790792], [-2.636615, 4.180752, 17.361861], [-0.88264, 5.848855, 17.907109], [0.875672, 6.420641, 0.309675], [-0.880361, 2.528728, 0.85546], [-2.636653, 4.192693, 1.424218], [2.632928, 5.839663, 1.919873], [0.877087, 7.559193, 2.538129], [-0.880054, 3.636262, 3.086507], [-2.638033, 5.317775, 3.626295], [-0.87845, 1.450777, 4.014931], [0.892979, 7.49434, 13.090969], [-0.811391, 3.658581, 13.122079], [-2.630344, 5.193601, 12.005211], [2.635583, 6.93188, 11.608632], [-2.634825, 3.040534, 11.017044], [-0.863554, 4.702756, 10.475855], [0.884769, 6.42513, 9.88148], [-0.870824, 2.509037, 9.392455], [-2.637648, 4.187027, 8.816075], [-0.877318, 5.827521, 8.314167], [0.879169, 7.555599, 7.689035], [-0.883177, 3.628483, 7.150793], [-2.637856, 5.303379, 6.613383], [-0.877818, 1.43606, 6.225464], [-2.636178, 3.02067, 5.11907], [-0.881603, 4.826341, 5.117021]]}}, {"cell": "Σ5(310) tilt boundary with one Li", "site": "interstitial, 11 neighbours at 2.21–2.67 Å and the next at 3.57", "energy_from_the_grain_eV": 0.115, "dft_version": "0.2.0", "k_mesh": [5, 4, 2], "energy_eV": -492822.9818231285, "stress_GPa": [[-1.3999, 0.0131, -0.0178], [0.0131, -0.4376, 0.0003], [-0.0178, 0.0003, -0.7563]], "total_site_moment_bohr_magnetons": 186.89, "start_made_by": "relaxation in the learned potential PET-OMat", "start_angstrom": {"symbols": ["Co", "Co", "Co", "Co", "Co", "Co", "Co", "Co", "Co", "Co", "Co", "Co", "Co", "Co", "Co", "Co", "Co", "Co", "Co", "Co", "Co", "Co", "Co", "Co", "Co", "Co", "Co", "Co", "Co", "Co", "Co", "Co", "Co", "Co", "Co", "Co", "Co", "Co", "Co", "Co", "Co", "Co", "Co", "Co", "Co", "Co", "Co", "Co", "Co", "Co", "Co", "Co", "Co", "Co", "Co", "Co", "Co", "Co", "Co", "Co", "Co", "Co", "Co", "Co", "Co", "Co", "Co", "Co", "Co", "Co", "Co", "Co", "Co", "Co", "Co", "Co", "Co", "Co", "Co", "Co", "Co", "Co", "Co", "Co", "Co", "Co", "Co", "Co", "Co", "Co", "Co", "Co", "Co", "Co", "Co", "Co", "Li"], "cell": [[3.5138, 5.555806, 0.0], [-7.0276, 5.555806, 0.0], [0.0, 1.111161, 18.178242]], "positions": [[-2.758343, 10.764906, 14.229706], [-0.852403, 6.914742, 14.60664], [-2.588517, 8.598807, 15.126795], [-4.3671, 4.719754, 15.615359], [-6.149756, 6.400021, 16.32326], [-0.851943, 8.067354, 16.791499], [-2.601535, 9.722205, 17.359642], [-4.372151, 5.825045, 17.903011], [-2.607052, 6.404432, 0.321805], [-0.859413, 8.067984, 0.859845], [-2.613717, 9.732744, 1.428268], [-0.860591, 5.823942, 1.931997], [-2.617683, 7.549646, 2.54324], [-0.859902, 9.181647, 3.084246], [-6.126639, 5.308849, 3.620542], [-0.86205, 6.997711, 4.008241], [-2.683161, 7.347245, 13.091671], [-0.894227, 8.983711, 13.088179], [-2.755581, 10.773812, 11.952886], [-0.852002, 6.924127, 11.572794], [-2.588998, 8.603646, 11.058795], [-4.366711, 4.720135, 10.576234], [-2.598764, 6.419754, 9.865838], [-0.850904, 8.0779, 9.389758], [-2.604413, 9.726153, 8.811198], [-4.371692, 5.807364, 8.325124], [-2.607025, 7.549342, 7.672178], [-0.857119, 9.175439, 7.13973], [-6.126976, 5.294452, 6.605682], [-0.85912, 6.987736, 6.207506], [-2.617282, 8.568382, 5.112173], [-4.375071, 4.812353, 5.111844], [0.895685, 5.219141, 14.203851], [-4.380753, 7.042731, 14.780027], [0.862471, 3.038798, 15.1418], [-4.41937, 10.214657, 15.735488], [0.897425, 6.403016, 16.311089], [-4.376395, 8.071218, 16.871119], [0.88698, 4.154503, 17.40676], [2.64477, 5.821166, 17.931272], [-6.140332, 6.396041, 0.330386], [-4.368388, 8.074785, 0.882092], [0.891037, 4.180112, 1.440927], [-4.371564, 5.824398, 1.915437], [0.894907, 1.993345, 2.5407], [-4.3745, 9.179347, 3.092003], [0.89194, 5.30974, 3.637147], [-4.376592, 6.992881, 4.012467], [-6.089607, 7.375336, 13.092233], [-4.377487, 9.170938, 13.08866], [0.896773, 5.227719, 11.983455], [-4.380503, 7.048199, 11.401717], [0.863844, 3.043158, 11.043696], [-4.420301, 10.214677, 10.460993], [-6.151564, 6.409777, 9.855696], [-4.377675, 8.081547, 9.309704], [0.886792, 4.15917, 8.762378], [2.64337, 5.800177, 8.289936], [0.888197, 1.984429, 7.659114], [-4.369178, 9.174897, 7.107597], [0.89083, 5.297464, 6.5842], [-4.36912, 6.977049, 6.221648], [0.895118, 3.014888, 5.114747], [2.660448, 4.823206, 5.1037], [-2.475296, 5.196981, 14.226323], [2.651165, 6.927128, 14.606465], [-2.61413, 3.038929, 15.134002], [-0.824564, 4.679239, 15.749712], [-2.600792, 6.409044, 16.314379], [-0.868818, 2.487909, 16.81493], [-2.626812, 4.1678, 17.360268], [-0.857771, 5.836459, 17.929924], [0.891842, 6.400657, 0.319458], [-0.872492, 2.509912, 0.865583], [-2.619563, 4.179546, 1.427305], [2.646255, 5.819586, 1.930911], [0.893558, 7.547577, 2.540721], [-0.865253, 3.625304, 3.087606], [-2.623288, 5.310547, 3.623913], [-0.860532, 1.442987, 4.007224], [0.918038, 7.381568, 13.092256], [-0.829276, 3.604891, 13.087574], [-2.476779, 5.206312, 11.957236], [2.651251, 6.93612, 11.572916], [-2.612932, 3.043891, 11.052376], [-0.822454, 4.677685, 10.447412], [0.897491, 6.410419, 9.870441], [-0.86837, 2.495114, 9.365493], [-2.622254, 4.173106, 8.812087], [-0.855872, 5.820459, 8.292302], [0.891267, 7.544244, 7.676312], [-0.872871, 3.616262, 7.12978], [-2.621429, 5.299627, 6.607007], [-0.869537, 1.427756, 6.21013], [-2.620524, 3.012571, 5.111572], [-0.872339, 4.815575, 5.109502], [-4.377263, 5.609233, 13.095116]]}, "relaxed_by_dft_angstrom": {"symbols": ["Co", "Co", "Co", "Co", "Co", "Co", "Co", "Co", "Co", "Co", "Co", "Co", "Co", "Co", "Co", "Co", "Co", "Co", "Co", "Co", "Co", "Co", "Co", "Co", "Co", "Co", "Co", "Co", "Co", "Co", "Co", "Co", "Co", "Co", "Co", "Co", "Co", "Co", "Co", "Co", "Co", "Co", "Co", "Co", "Co", "Co", "Co", "Co", "Co", "Co", "Co", "Co", "Co", "Co", "Co", "Co", "Co", "Co", "Co", "Co", "Co", "Co", "Co", "Co", "Co", "Co", "Co", "Co", "Co", "Co", "Co", "Co", "Co", "Co", "Co", "Co", "Co", "Co", "Co", "Co", "Co", "Co", "Co", "Co", "Co", "Co", "Co", "Co", "Co", "Co", "Co", "Co", "Co", "Co", "Co", "Co", "Li"], "cell": [[3.5138, 5.555806, 0.0], [-7.0276, 5.555806, 0.0], [0.0, 1.111161, 18.178242]], "positions": [[-2.75338, 10.754717, 14.239569], [-0.848287, 6.925547, 14.610625], [-2.596518, 8.596232, 15.122599], [-4.370533, 4.705522, 15.604759], [-6.151261, 6.402564, 16.317024], [-0.853124, 8.066902, 16.803183], [-2.604865, 9.720747, 17.358773], [-4.373779, 5.825366, 17.899993], [-2.608814, 6.403616, 0.319089], [-0.859646, 8.07145, 0.857608], [-2.614153, 9.733316, 1.427297], [-0.861183, 5.825305, 1.929646], [-2.617632, 7.549259, 2.542612], [-0.860597, 9.180324, 3.086618], [-6.125961, 5.307246, 3.620516], [-0.864784, 6.997066, 4.008994], [-2.686703, 7.339299, 13.090705], [-0.89723, 8.920323, 13.087256], [-2.75568, 10.760732, 11.940386], [-0.846421, 6.928454, 11.573522], [-2.592451, 8.598366, 11.063893], [-4.369529, 4.705671, 10.588716], [-2.597191, 6.41603, 9.873971], [-0.851599, 8.075252, 9.376848], [-2.607973, 9.722582, 8.812889], [-4.373056, 5.805228, 8.329868], [-2.608096, 7.547368, 7.673962], [-0.857619, 9.178008, 7.139814], [-6.126623, 5.291112, 6.608284], [-0.859955, 6.98964, 6.209836], [-2.617384, 8.568469, 5.113856], [-4.373716, 4.815065, 5.111421], [0.904657, 5.239103, 14.207181], [-4.385065, 7.042312, 14.7767], [0.86797, 3.05013, 15.139668], [-4.415452, 10.212465, 15.731161], [0.900755, 6.406986, 16.315825], [-4.378354, 8.073576, 16.870047], [0.888151, 4.156838, 17.40503], [2.647681, 5.824604, 17.930933], [-6.138912, 6.398448, 0.328898], [-4.368212, 8.074915, 0.880713], [0.892465, 4.180274, 1.440903], [-4.371501, 5.823346, 1.915395], [0.896443, 1.993097, 2.542373], [-4.37377, 9.18062, 3.094193], [0.892131, 5.309586, 3.636314], [-4.375209, 6.993884, 4.012464], [-6.104954, 7.351788, 13.091754], [-4.409643, 9.182876, 13.092281], [0.904908, 5.242258, 11.980879], [-4.385074, 7.049855, 11.400986], [0.864978, 3.049184, 11.046945], [-4.419841, 10.202397, 10.463359], [-6.154666, 6.408962, 9.860866], [-4.379808, 8.078411, 9.305248], [0.885994, 4.156623, 8.761793], [2.645362, 5.799891, 8.289042], [0.888923, 1.982647, 7.658107], [-4.36862, 9.175878, 7.107972], [0.891956, 5.291714, 6.587201], [-4.368059, 6.978182, 6.222832], [0.896833, 3.014831, 5.114026], [2.661783, 4.828222, 5.102188], [-2.488758, 5.194781, 14.235751], [2.654372, 6.942428, 14.614172], [-2.611719, 3.04211, 15.135622], [-0.824533, 4.682963, 15.735241], [-2.601089, 6.408473, 16.306916], [-0.865102, 2.495249, 16.823907], [-2.622761, 4.168754, 17.362092], [-0.857465, 5.837111, 17.92774], [0.892958, 6.402892, 0.321667], [-0.871102, 2.512339, 0.868813], [-2.620062, 4.179478, 1.427521], [2.647619, 5.821319, 1.930267], [0.892777, 7.547877, 2.544716], [-0.865279, 3.626389, 3.09014], [-2.622508, 5.308566, 3.621868], [-0.859486, 1.444709, 4.00737], [0.936422, 7.409406, 13.0927], [-0.798114, 3.630575, 13.092343], [-2.486602, 5.199849, 11.947003], [2.652897, 6.946267, 11.569363], [-2.613117, 3.04313, 11.049757], [-0.821818, 4.676423, 10.459047], [0.899889, 6.409521, 9.867116], [-0.866286, 2.496337, 9.355121], [-2.618602, 4.171065, 8.809974], [-0.856388, 5.818015, 8.293903], [0.891008, 7.541963, 7.67403], [-0.874233, 3.615653, 7.12636], [-2.621539, 5.297751, 6.608783], [-0.871578, 1.430342, 6.210999], [-2.622602, 3.013745, 5.109662], [-0.873515, 4.819342, 5.109874], [-4.38272, 5.608781, 13.088713]]}}, {"cell": "clean Σ5(100) twist boundary", "dft_version": "0.2.0", "k_mesh": [4, 4, 2], "energy_eV": -513145.8008726877, "stress_GPa": [[2.1205, -0.0032, 0.052], [-0.0032, 2.1253, -0.1039], [0.052, -0.1039, 0.7762]], "total_site_moment_bohr_magnetons": 195.7, "start_made_by": "relaxation in the learned potential PET-OMat", "start_angstrom": {"symbols": ["Co", "Co", "Co", "Co", "Co", "Co", "Co", "Co", "Co", "Co", "Co", "Co", "Co", "Co", "Co", "Co", "Co", "Co", "Co", "Co", "Co", "Co", "Co", "Co", "Co", "Co", "Co", "Co", "Co", "Co", "Co", "Co", "Co", "Co", "Co", "Co", "Co", "Co", "Co", "Co", "Co", "Co", "Co", "Co", "Co", "Co", "Co", "Co", "Co", "Co", "Co", "Co", "Co", "Co", "Co", "Co", "Co", "Co", "Co", "Co", "Co", "Co", "Co", "Co", "Co", "Co", "Co", "Co", "Co", "Co", "Co", "Co", "Co", "Co", "Co", "Co", "Co", "Co", "Co", "Co", "Co", "Co", "Co", "Co", "Co", "Co", "Co", "Co", "Co", "Co", "Co", "Co", "Co", "Co", "Co", "Co", "Co", "Co", "Co", "Co"], "cell": [[7.453895, -2.484632, 0.0], [2.484632, 7.453895, 0.0], [0.041411, -0.082821, 18.012229]], "positions": [[7.555285, 2.411191, 14.566749], [2.457577, 2.412761, 14.564645], [2.53662, 4.83325, 14.547994], [4.999454, 2.428413, 14.39701], [7.508661, -0.006897, 14.579157], [8.761604, 3.664341, 16.238944], [3.777966, 3.635213, 16.248772], [6.243269, 1.19243, 16.242713], [1.264661, 1.160509, 16.253542], [1.291151, 3.660859, 16.351185], [2.486001, 7.464932, 0.010518], [7.440442, 0.000803, 0.009139], [7.444361, 2.511895, 0.010707], [2.500426, 2.479785, 0.010321], [2.503322, 4.995065, 0.011922], [1.223394, 1.243916, 1.786878], [1.245772, 3.738006, 1.681547], [8.720062, 3.747938, 1.788441], [3.739682, 3.717143, 1.787354], [6.204811, 1.275381, 1.787699], [2.422438, 2.496818, 3.469056], [2.486878, 4.914631, 3.468794], [2.488417, 7.46432, 3.637353], [7.458682, 0.075435, 3.467399], [7.521989, 2.493816, 3.467871], [2.769241, 5.7717, 12.472725], [7.165768, -0.792041, 12.474829], [6.664953, 2.788164, 12.49148], [8.703415, 1.23207, 12.642464], [3.291428, 2.215989, 12.460317], [6.980185, 1.015601, 10.80053], [1.482067, 2.015431, 10.790702], [8.460918, 2.968712, 10.796761], [2.963584, 3.974241, 10.785932], [7.464391, -2.47404, 10.688289], [8.698516, 1.25148, 9.016727], [3.215246, 2.239615, 9.018106], [2.741839, 5.705359, 9.016538], [7.203685, -0.715155, 9.016925], [6.733015, 2.747258, 9.015323], [2.964139, 3.974005, 7.240367], [4.972838, 2.495453, 7.345698], [6.980726, 1.01503, 7.238804], [1.48323, 2.018467, 7.239891], [8.462793, 2.970995, 7.239546], [7.170519, -0.787765, 5.558189], [6.658802, 2.782363, 5.558451], [8.699477, 1.253781, 5.389892], [3.285895, 2.209428, 5.559846], [2.773953, 5.778308, 5.559375], [2.586021, -0.073441, 14.566749], [7.426841, 4.897393, 14.564645], [5.021252, -0.136013, 14.547994], [2.514822, 7.397676, 14.39701], [5.024029, 4.962367, 14.579157], [3.792341, 1.17971, 16.238944], [6.262598, -1.33405, 16.248772], [3.758637, 6.161694, 16.242713], [6.233924, 3.645141, 16.253542], [6.260415, 6.145491, 16.351185], [4.970633, 2.495669, 0.010518], [4.95581, 4.970066, 0.009139], [2.475097, 0.027263, 0.010707], [7.469689, 4.964416, 0.010321], [4.987954, 0.025801, 0.011922], [6.192657, 3.728548, 1.786878], [6.215035, 6.222638, 1.681547], [3.750799, 1.263307, 1.788441], [6.224313, -1.25212, 1.787354], [3.720179, 6.244645, 1.787699], [7.391701, 4.98145, 3.469056], [4.97151, -0.054632, 3.468794], [4.973049, 2.495057, 3.637353], [4.97405, 5.044698, 3.467399], [2.552725, 0.009185, 3.467871], [5.253872, 0.802436, 12.472725], [4.681136, 4.177223, 12.474829], [1.69569, 0.303532, 12.49148], [3.734152, -1.252562, 12.642464], [8.260691, 4.700621, 12.460317], [4.495553, 5.984865, 10.80053], [6.451331, 4.500063, 10.790702], [3.491655, 0.48408, 10.796761], [5.448216, -0.995022, 10.785932], [4.979759, 2.495223, 10.688289], [3.729253, -1.233151, 9.016727], [8.184509, 4.724247, 9.018106], [5.226471, 0.736095, 9.016538], [4.719053, 4.254109, 9.016925], [1.763752, 0.262626, 9.015323], [5.448771, -0.995259, 7.240367], [7.45747, -2.473811, 7.345698], [4.496095, 5.984294, 7.238804], [6.452494, 4.503098, 7.239891], [3.49353, 0.486364, 7.239546], [4.685887, 4.181498, 5.558189], [1.689539, 0.297731, 5.558451], [3.730213, -1.230851, 5.389892], [8.255159, 4.69406, 5.559846], [5.258585, 0.809045, 5.559375]]}, "relaxed_by_dft_angstrom": {"symbols": ["Co", "Co", "Co", "Co", "Co", "Co", "Co", "Co", "Co", "Co", "Co", "Co", "Co", "Co", "Co", "Co", "Co", "Co", "Co", "Co", "Co", "Co", "Co", "Co", "Co", "Co", "Co", "Co", "Co", "Co", "Co", "Co", "Co", "Co", "Co", "Co", "Co", "Co", "Co", "Co", "Co", "Co", "Co", "Co", "Co", "Co", "Co", "Co", "Co", "Co", "Co", "Co", "Co", "Co", "Co", "Co", "Co", "Co", "Co", "Co", "Co", "Co", "Co", "Co", "Co", "Co", "Co", "Co", "Co", "Co", "Co", "Co", "Co", "Co", "Co", "Co", "Co", "Co", "Co", "Co", "Co", "Co", "Co", "Co", "Co", "Co", "Co", "Co", "Co", "Co", "Co", "Co", "Co", "Co", "Co", "Co", "Co", "Co", "Co", "Co"], "cell": [[7.453895, -2.484632, 0.0], [2.484632, 7.453895, 0.0], [0.041411, -0.082821, 18.012229]], "positions": [[7.574829, 2.418711, 14.557733], [2.432145, 2.408647, 14.555177], [2.541164, 4.8124, 14.54188], [4.997622, 2.438359, 14.390403], [7.501468, 0.018266, 14.568661], [8.760157, 3.667073, 16.238679], [3.775393, 3.638, 16.252567], [6.242209, 1.196888, 16.241998], [1.262055, 1.164891, 16.256473], [1.288668, 3.663792, 16.35432], [2.48478, 7.466717, 0.010639], [7.432556, 0.006865, 0.010212], [7.447611, 2.520779, 0.010316], [2.496038, 2.474037, 0.010935], [2.510206, 4.99364, 0.011153], [1.222444, 1.245851, 1.785334], [1.245297, 3.739597, 1.678866], [8.720533, 3.748169, 1.787261], [3.738557, 3.717602, 1.785328], [6.205424, 1.27712, 1.787202], [2.399749, 2.491655, 3.476951], [2.492056, 4.89271, 3.477289], [2.486952, 7.46588, 3.64385], [7.45224, 0.099365, 3.477366], [7.544876, 2.500732, 3.477572], [2.786984, 5.782823, 12.481741], [7.147217, -0.809918, 12.484297], [6.650999, 2.804309, 12.497594], [8.710272, 1.224636, 12.649071], [3.307243, 2.195138, 12.470813], [6.981502, 1.012804, 10.800795], [1.482753, 2.0117, 10.786907], [8.463848, 2.965188, 10.797476], [2.965526, 3.969527, 10.783001], [7.465246, -2.477787, 10.685154], [8.699212, 1.249433, 9.016606], [3.215365, 2.22967, 9.017033], [2.750897, 5.702629, 9.016929], [7.196454, -0.715217, 9.016311], [6.736006, 2.75362, 9.016092], [2.965117, 3.972084, 7.241911], [4.973826, 2.494118, 7.348379], [6.981194, 1.015268, 7.239984], [1.482923, 2.017292, 7.241917], [8.464552, 2.970443, 7.240043], [7.152775, -0.802818, 5.550295], [6.644372, 2.799658, 5.549956], [8.699845, 1.251672, 5.383395], [3.301175, 2.189917, 5.549879], [2.793218, 5.792469, 5.549673], [2.605566, -0.06592, 14.557733], [7.401409, 4.893279, 14.555177], [5.025795, -0.156864, 14.54188], [2.51299, 7.407622, 14.390403], [5.016837, 4.987529, 14.568661], [3.790894, 1.182442, 16.238679], [6.260024, -1.331263, 16.252567], [3.757577, 6.166151, 16.241998], [6.231318, 3.649522, 16.256473], [6.257931, 6.148423, 16.35432], [4.969412, 2.497453, 0.010639], [4.947925, 4.976129, 0.010212], [2.478348, 0.036147, 0.010316], [7.465301, 4.958669, 0.010935], [4.994838, 0.024376, 0.011153], [6.191707, 3.730483, 1.785334], [6.21456, 6.224229, 1.678866], [3.751269, 1.263538, 1.787261], [6.223189, -1.251661, 1.785328], [3.720792, 6.246383, 1.787202], [7.369012, 4.976286, 3.476951], [4.976688, -0.076554, 3.477289], [4.971583, 2.496616, 3.64385], [4.967609, 5.068629, 3.477366], [2.575613, 0.016101, 3.477572], [5.271616, 0.813559, 12.481741], [4.662586, 4.159346, 12.484297], [1.681735, 0.319677, 12.497594], [3.741009, -1.259995, 12.649071], [8.276506, 4.679769, 12.470813], [4.49687, 5.982068, 10.800795], [6.452016, 4.496331, 10.786907], [3.494584, 0.480557, 10.797476], [5.450158, -0.999736, 10.783001], [4.980614, 2.491477, 10.685154], [3.729948, -1.235199, 9.016606], [8.184628, 4.714302, 9.017033], [5.235528, 0.733366, 9.016929], [4.711823, 4.254047, 9.016311], [1.766742, 0.268989, 9.016092], [5.449749, -0.99718, 7.241911], [7.458458, -2.475146, 7.348379], [4.496562, 5.984532, 7.239984], [6.452186, 4.501924, 7.241917], [3.495288, 0.485811, 7.240043], [4.668143, 4.166445, 5.550295], [1.675108, 0.315026, 5.549956], [3.730581, -1.232959, 5.383395], [8.270438, 4.674549, 5.549879], [5.27785, 0.823206, 5.549673]]}}, {"cell": "Σ5(100) twist boundary with one Li", "site": "in place of one Co, with the grains slid, 12 neighbours at 2.58–2.61 Å and the next at 3.42", "energy_from_the_grain_eV": -0.212, "dft_version": "0.2.0", "k_mesh": [4, 4, 2], "energy_eV": -508218.97258436284, "stress_GPa": [[1.931, -0.0034, 0.0424], [-0.0034, 1.9349, -0.0855], [0.0424, -0.0855, 0.387]], "total_site_moment_bohr_magnetons": 193.35, "start_made_by": "relaxation in the learned potential PET-OMat", "start_angstrom": {"symbols": ["Co", "Co", "Co", "Co", "Co", "Co", "Co", "Co", "Co", "Co", "Co", "Co", "Co", "Co", "Co", "Co", "Co", "Co", "Co", "Co", "Co", "Co", "Co", "Co", "Co", "Co", "Co", "Co", "Co", "Co", "Co", "Co", "Co", "Co", "Co", "Co", "Co", "Co", "Co", "Co", "Co", "Co", "Co", "Co", "Co", "Co", "Li", "Co", "Co", "Co", "Co", "Co", "Co", "Co", "Co", "Co", "Co", "Co", "Co", "Co", "Co", "Co", "Co", "Co", "Co", "Co", "Co", "Co", "Co", "Co", "Co", "Co", "Co", "Co", "Co", "Co", "Co", "Co", "Co", "Co", "Co", "Co", "Co", "Co", "Co", "Co", "Co", "Co", "Co", "Co", "Co", "Co", "Co", "Co", "Co", "Co", "Co", "Co", "Co", "Co"], "cell": [[7.453895, -2.484632, 0.0], [2.484632, 7.453895, 0.0], [0.041411, -0.082821, 18.012229]], "positions": [[7.696962, 1.919171, 14.559753], [2.765451, 1.845339, 14.541993], [2.770114, 4.395076, 14.396809], [5.276331, 1.989718, 14.578935], [7.799628, -0.548422, 14.562966], [8.997749, 3.138118, 16.253887], [4.009555, 3.181815, 16.249584], [6.484652, 0.666599, 16.259152], [1.54246, 0.682543, 16.357675], [1.556446, 3.169043, 16.246812], [2.722048, 6.958868, 0.008574], [7.69002, -0.465185, 0.011007], [7.721357, 1.99365, 0.017321], [2.752017, 2.005943, 0.01222], [2.745103, 4.479927, 0.012439], [1.497499, 0.756983, 1.68072], [1.510065, 3.247729, 1.787549], [8.966815, 3.215925, 1.78166], [3.965853, 3.2646, 1.783025], [6.44301, 0.740278, 1.780361], [2.702975, 1.938571, 3.481167], [2.741583, 4.461172, 3.635225], [2.756906, 7.018795, 3.475254], [7.754886, -0.482555, 3.480816], [7.685164, 1.977197, 3.468681], [2.458568, 6.185769, 12.490739], [6.894495, -0.200852, 12.51042], [6.450939, 3.241835, 12.65347], [8.513507, 1.722764, 12.470832], [3.030047, 2.775664, 12.488755], [6.698143, 1.525697, 10.796952], [1.251123, 2.475695, 10.804979], [8.179546, 3.482845, 10.791576], [2.743614, 4.487505, 10.696666], [7.227627, -1.962712, 10.809969], [8.438989, 1.746458, 9.030064], [2.993504, 2.720184, 9.022289], [2.483364, 6.25142, 9.024065], [6.974527, -0.219153, 9.021692], [6.46268, 3.254635, 9.015146], [2.736593, 4.490803, 7.359258], [4.721362, 3.006446, 7.276604], [6.70267, 1.509686, 7.278257], [1.269724, 2.478632, 7.249659], [8.202136, 3.490808, 7.277927], [6.887766, -0.15046, 5.547886], [6.446942, 3.262869, 5.369077], [8.551217, 1.680781, 5.539914], [3.083645, 2.786055, 5.551573], [2.417455, 6.193642, 5.55147], [2.729681, -0.56306, 14.561875], [7.7369, 4.327649, 14.540171], [5.254735, -0.573952, 14.397112], [2.793466, 6.956577, 14.580828], [5.31775, 4.423602, 14.560192], [4.030316, 0.65621, 16.255435], [6.492223, -1.790108, 16.25135], [4.002662, 5.633818, 16.260379], [6.51166, 3.167391, 16.356907], [6.527994, 5.65205, 16.245515], [5.210879, 1.993509, 0.016393], [5.208653, 4.500171, 0.019199], [2.755496, -0.495111, 0.009777], [7.717057, 4.486692, 0.020008], [5.229499, -0.489523, 0.012443], [6.467133, 3.241682, 1.713064], [6.489436, 5.740252, 1.783486], [3.990029, 0.741988, 1.785633], [6.458169, -1.716003, 1.787069], [3.968518, 5.71776, 1.786234], [7.71283, 4.430192, 3.468655], [5.22743, -0.50922, 3.633857], [5.20115, 2.041498, 3.460498], [5.261171, 4.529432, 3.468327], [2.709038, -0.463737, 3.480963], [4.944185, 1.214958, 12.490533], [4.408324, 4.765254, 12.509286], [1.481473, 0.75741, 12.656445], [3.54276, -0.765022, 12.471437], [7.997761, 5.261298, 12.488982], [4.215365, 6.493694, 10.802045], [6.22237, 4.958912, 10.79962], [3.210819, 0.99951, 10.797078], [5.228334, -0.481843, 10.697431], [4.743923, 3.007766, 10.804473], [3.459622, -0.740946, 9.024687], [7.960473, 5.216139, 9.027346], [4.970496, 1.271137, 9.029422], [4.47984, 4.747168, 9.026553], [1.492959, 0.770358, 9.027689], [5.22068, -0.477702, 7.357594], [7.231447, -1.941571, 7.249654], [4.198583, 6.503527, 7.251688], [6.219849, 4.987523, 7.277183], [3.207833, 0.985147, 7.251258], [4.353267, 4.80811, 5.531285], [1.47868, 0.780368, 5.382219], [3.532126, -0.815695, 5.557099], [8.048207, 5.319824, 5.532327], [4.905784, 1.172705, 5.529554]]}, "relaxed_by_dft_angstrom": {"symbols": ["Co", "Co", "Co", "Co", "Co", "Co", "Co", "Co", "Co", "Co", "Co", "Co", "Co", "Co", "Co", "Co", "Co", "Co", "Co", "Co", "Co", "Co", "Co", "Co", "Co", "Co", "Co", "Co", "Co", "Co", "Co", "Co", "Co", "Co", "Co", "Co", "Co", "Co", "Co", "Co", "Co", "Co", "Co", "Co", "Co", "Co", "Li", "Co", "Co", "Co", "Co", "Co", "Co", "Co", "Co", "Co", "Co", "Co", "Co", "Co", "Co", "Co", "Co", "Co", "Co", "Co", "Co", "Co", "Co", "Co", "Co", "Co", "Co", "Co", "Co", "Co", "Co", "Co", "Co", "Co", "Co", "Co", "Co", "Co", "Co", "Co", "Co", "Co", "Co", "Co", "Co", "Co", "Co", "Co", "Co", "Co", "Co", "Co", "Co", "Co"], "cell": [[7.453895, -2.484632, 0.0], [2.484632, 7.453895, 0.0], [0.041411, -0.082821, 18.012229]], "positions": [[7.654021, 1.915228, 14.560777], [2.790278, 1.841358, 14.549729], [2.763658, 4.424364, 14.394443], [5.265151, 2.008382, 14.576442], [7.820276, -0.55901, 14.568373], [8.993144, 3.145029, 16.254852], [4.008651, 3.188984, 16.24805], [6.480322, 0.674066, 16.259874], [1.538458, 0.686796, 16.352734], [1.554586, 3.174943, 16.24386], [2.714936, 6.970155, 0.008114], [7.698816, -0.458015, 0.008713], [7.710844, 1.986558, 0.016596], [2.757394, 2.015523, 0.010039], [2.73398, 4.490799, 0.011561], [1.494057, 0.763062, 1.682223], [1.51044, 3.253238, 1.784084], [8.966455, 3.224627, 1.774947], [3.960739, 3.271574, 1.775785], [6.439534, 0.745373, 1.775126], [2.735328, 1.930487, 3.479188], [2.736922, 4.486845, 3.635546], [2.737315, 7.047471, 3.480196], [7.78043, -0.481368, 3.479873], [7.641294, 1.983174, 3.458188], [2.42675, 6.153916, 12.49352], [6.905172, -0.176304, 12.505174], [6.470834, 3.219602, 12.658199], [8.52272, 1.701969, 12.47669], [3.034513, 2.800858, 12.486005], [6.699846, 1.519844, 10.794562], [1.256683, 2.47175, 10.806237], [8.181263, 3.473862, 10.789244], [2.745, 4.48227, 10.699145], [7.229673, -1.96848, 10.810639], [8.444865, 1.732853, 9.032726], [3.000153, 2.723992, 9.030229], [2.476659, 6.243084, 9.029638], [6.984271, -0.226107, 9.029002], [6.464127, 3.238522, 9.021353], [2.737897, 4.483352, 7.355571], [4.728178, 2.998427, 7.278086], [6.70737, 1.504368, 7.279113], [1.264555, 2.474315, 7.252694], [8.201784, 3.482436, 7.279447], [6.895902, -0.144058, 5.557958], [6.465848, 3.242905, 5.381859], [8.540733, 1.666788, 5.533294], [3.077887, 2.810585, 5.557782], [2.396677, 6.157447, 5.556499], [2.686746, -0.568178, 14.562242], [7.760622, 4.323987, 14.548415], [5.248323, -0.545136, 14.394436], [2.781528, 6.97592, 14.577754], [5.337563, 4.411152, 14.566984], [4.025249, 0.662046, 16.254554], [6.492001, -1.781771, 16.247761], [3.997271, 5.641919, 16.259486], [6.50766, 3.171315, 16.35501], [6.525389, 5.658289, 16.244234], [5.201643, 2.002804, 0.015704], [5.216098, 4.509114, 0.016054], [2.743447, -0.500189, 0.009043], [7.724584, 4.498138, 0.017345], [5.218653, -0.478279, 0.011543], [6.46316, 3.247616, 1.70257], [6.486151, 5.750884, 1.775365], [3.984582, 0.746588, 1.783278], [6.458274, -1.70423, 1.78388], [3.961201, 5.727118, 1.783207], [7.727711, 4.424376, 3.457011], [5.221785, -0.481731, 3.635461], [5.198367, 2.070225, 3.45917], [5.286981, 4.512001, 3.458325], [2.662798, -0.478213, 3.479756], [4.913371, 1.183664, 12.492921], [4.418981, 4.790914, 12.504859], [1.501641, 0.734582, 12.661438], [3.552678, -0.784912, 12.477306], [8.002094, 5.286571, 12.485909], [4.218021, 6.486001, 10.800201], [6.228627, 4.953142, 10.800827], [3.215001, 0.991868, 10.794842], [5.229307, -0.487127, 10.699215], [4.748239, 3.003451, 10.805205], [3.46452, -0.74972, 9.030561], [7.971448, 5.219243, 9.032058], [4.958768, 1.262739, 9.031509], [4.489055, 4.745325, 9.030487], [1.495008, 0.753632, 9.021406], [5.222555, -0.485961, 7.355397], [7.231493, -1.960427, 7.251972], [4.212438, 6.492151, 7.251585], [6.223639, 4.977303, 7.277939], [3.213447, 0.987285, 7.252908], [4.387385, 4.814567, 5.534205], [1.493719, 0.759917, 5.383134], [3.548648, -0.826617, 5.556176], [8.039678, 5.319054, 5.533384], [4.889933, 1.165453, 5.533069]]}}, {"cell": "Σ5(100) twist boundary with one Li", "site": "in place of one Co, with the grains slid, 12 neighbours at 2.45–2.53 Å and the next at 3.29", "energy_from_the_grain_eV": -0.063, "dft_version": "0.2.0", "k_mesh": [4, 4, 2], "energy_eV": -508218.82578916295, "stress_GPa": [[2.131, -0.0015, 0.0464], [-0.0015, 2.1327, -0.0895], [0.0464, -0.0895, 0.7517]], "total_site_moment_bohr_magnetons": 193.52, "start_made_by": "relaxation in the learned potential PET-OMat", "start_angstrom": {"symbols": ["Co", "Co", "Co", "Co", "Co", "Co", "Co", "Co", "Co", "Co", "Co", "Co", "Co", "Co", "Co", "Co", "Co", "Co", "Co", "Co", "Co", "Co", "Co", "Co", "Co", "Co", "Co", "Co", "Co", "Co", "Co", "Co", "Co", "Co", "Co", "Co", "Co", "Co", "Co", "Co", "Co", "Co", "Co", "Co", "Co", "Co", "Co", "Co", "Co", "Co", "Co", "Co", "Co", "Co", "Co", "Co", "Co", "Co", "Co", "Co", "Co", "Co", "Co", "Co", "Co", "Co", "Co", "Li", "Co", "Co", "Co", "Co", "Co", "Co", "Co", "Co", "Co", "Co", "Co", "Co", "Co", "Co", "Co", "Co", "Co", "Co", "Co", "Co", "Co", "Co", "Co", "Co", "Co", "Co", "Co", "Co", "Co", "Co", "Co", "Co"], "cell": [[7.453895, -2.484632, 0.0], [2.484632, 7.453895, 0.0], [0.041411, -0.082821, 18.012229]], "positions": [[7.266453, 2.995754, 14.565945], [2.307626, 2.896782, 14.571417], [2.200183, 5.367894, 14.55321], [4.754237, 2.860322, 14.555328], [7.226562, 0.470548, 14.390365], [8.490763, 4.164094, 16.347673], [3.532479, 4.17514, 16.244509], [6.014907, 1.660141, 16.249043], [1.010778, 1.694292, 16.248681], [1.010794, 4.148845, 16.263751], [2.23911, 7.983865, 0.02088], [7.193297, 0.519145, 0.014558], [7.199125, 2.994218, 0.017251], [2.195077, 3.030107, -0.007562], [2.255145, 5.473431, 0.018367], [0.946436, 1.774855, 1.792703], [0.978614, 4.219197, 1.791492], [8.446276, 4.238033, 1.697665], [3.491512, 4.283959, 1.794057], [6.004745, 1.739071, 1.795849], [2.278262, 2.964111, 3.476393], [2.167549, 5.453848, 3.492805], [2.235931, 7.897514, 3.486955], [7.199877, 0.537095, 3.660684], [7.220099, 3.07337, 3.491907], [3.068778, 5.213577, 12.472134], [7.476411, -1.198537, 12.485481], [6.914363, 2.203955, 12.480909], [8.919288, 0.795931, 12.506642], [3.505867, 1.712081, 12.661286], [7.223222, 0.506252, 10.694699], [1.770142, 1.512914, 10.802086], [8.698813, 2.510376, 10.795106], [3.253804, 3.463285, 10.801061], [7.69216, -2.982209, 10.788255], [8.977868, 0.761096, 9.020869], [3.487721, 1.742162, 9.021755], [2.983906, 5.221975, 9.023971], [7.461368, -1.247846, 9.021503], [6.964691, 2.274077, 9.023131], [3.258384, 3.469219, 7.244236], [5.208859, 1.98372, 7.245465], [7.216417, 0.509988, 7.35216], [1.769217, 1.51869, 7.246525], [8.699959, 2.517126, 7.247637], [7.481726, -1.183696, 5.55778], [6.921925, 2.206892, 5.560811], [8.911275, 0.800269, 5.551142], [3.502099, 1.735381, 5.382958], [3.069872, 5.211138, 5.5571], [2.315382, 0.503109, 14.580884], [7.285918, 5.400083, 14.555659], [4.693376, 0.418494, 14.568714], [2.290096, 7.8199, 14.538898], [4.740844, 5.440698, 14.39037], [3.520417, 1.678354, 16.397341], [6.018618, -0.799893, 16.249158], [3.524589, 6.627315, 16.25431], [5.986524, 4.180392, 16.253265], [5.981772, 6.627307, 16.258685], [4.755702, 3.03526, -0.00683], [4.708928, 5.488066, 0.014696], [2.196797, 0.487923, -0.010999], [7.18524, 5.482936, 0.019757], [4.760901, 0.471517, -0.01024], [5.937763, 4.253152, 1.792255], [5.941717, 6.681673, 1.791317], [3.477235, 1.751878, 1.65013], [5.97007, -0.706425, 1.794109], [3.499258, 6.714547, 1.795917], [7.250332, 5.477479, 3.486603], [4.657592, 0.512987, 3.482235], [4.689734, 2.931801, 3.474954], [4.714526, 5.506172, 3.660282], [2.282103, 0.585713, 3.481161], [5.54654, 0.239084, 12.479914], [4.996486, 3.763463, 12.493416], [1.940395, -0.272225, 12.488782], [3.941326, -1.691947, 12.499007], [8.474314, 4.196448, 12.653411], [4.738628, 5.475842, 10.695055], [6.7383, 3.994234, 10.800132], [3.726099, 0.027146, 10.797281], [5.734345, -1.505037, 10.798348], [5.207071, 1.983509, 10.790765], [4.005375, -1.723961, 9.020522], [8.45651, 4.226478, 9.020885], [5.465494, 0.252394, 9.024041], [4.977518, 3.719132, 9.021623], [1.994928, -0.208266, 9.023365], [5.73493, -1.498592, 7.246929], [7.693107, -2.978851, 7.248379], [4.731393, 5.479426, 7.350723], [6.737822, 3.997101, 7.248109], [3.722906, 0.033812, 7.245561], [5.008094, 3.768773, 5.54573], [1.939677, -0.261266, 5.549694], [3.92462, -1.689998, 5.560134], [8.470048, 4.221303, 5.390653], [5.538785, 0.233936, 5.547291]]}, "relaxed_by_dft_angstrom": {"symbols": ["Co", "Co", "Co", "Co", "Co", "Co", "Co", "Co", "Co", "Co", "Co", "Co", "Co", "Co", "Co", "Co", "Co", "Co", "Co", "Co", "Co", "Co", "Co", "Co", "Co", "Co", "Co", "Co", "Co", "Co", "Co", "Co", "Co", "Co", "Co", "Co", "Co", "Co", "Co", "Co", "Co", "Co", "Co", "Co", "Co", "Co", "Co", "Co", "Co", "Co", "Co", "Co", "Co", "Co", "Co", "Co", "Co", "Co", "Co", "Co", "Co", "Co", "Co", "Co", "Co", "Co", "Co", "Li", "Co", "Co", "Co", "Co", "Co", "Co", "Co", "Co", "Co", "Co", "Co", "Co", "Co", "Co", "Co", "Co", "Co", "Co", "Co", "Co", "Co", "Co", "Co", "Co", "Co", "Co", "Co", "Co", "Co", "Co", "Co", "Co"], "cell": [[7.453895, -2.484632, 0.0], [2.484632, 7.453895, 0.0], [0.041411, -0.082821, 18.012229]], "positions": [[7.237679, 3.0091, 14.566722], [2.346136, 2.908385, 14.575935], [2.175762, 5.382802, 14.550286], [4.760501, 2.839721, 14.558952], [7.233295, 0.453764, 14.394076], [8.490657, 4.164007, 16.346544], [3.533394, 4.176295, 16.24212], [6.01477, 1.659274, 16.252479], [1.012742, 1.693233, 16.247132], [1.010699, 4.149084, 16.263462], [2.243506, 7.983977, 0.017004], [7.201591, 0.51475, 0.00691], [7.192569, 2.987234, 0.015446], [2.211305, 3.035159, -0.001102], [2.247892, 5.474257, 0.016579], [0.952517, 1.775203, 1.790798], [0.980747, 4.219309, 1.792717], [8.446266, 4.240257, 1.696668], [3.494335, 4.281599, 1.792292], [6.001192, 1.738738, 1.792016], [2.30906, 2.985006, 3.476737], [2.146201, 5.469738, 3.48967], [2.245791, 7.880478, 3.486674], [7.206999, 0.514236, 3.659944], [7.189429, 3.086878, 3.490062], [3.064786, 5.183289, 12.469853], [7.510359, -1.170354, 12.481235], [6.909342, 2.172848, 12.483246], [8.902434, 0.817879, 12.50452], [3.494191, 1.726239, 12.659332], [7.222253, 0.506181, 10.692948], [1.769247, 1.513775, 10.804072], [8.694753, 2.509681, 10.790453], [3.253281, 3.465466, 10.802072], [7.693529, -2.983554, 10.786756], [8.977528, 0.767241, 9.020602], [3.487627, 1.749187, 9.022806], [2.976017, 5.2145, 9.022182], [7.477056, -1.248916, 9.021773], [6.954555, 2.264049, 9.021175], [3.257937, 3.468504, 7.243608], [5.206004, 1.981715, 7.245383], [7.21559, 0.507849, 7.350801], [1.770512, 1.519342, 7.245695], [8.697442, 2.515231, 7.250091], [7.516407, -1.160011, 5.560057], [6.916739, 2.177223, 5.563622], [8.89937, 0.820075, 5.555735], [3.486254, 1.750572, 5.373891], [3.060441, 5.178402, 5.560911], [2.289088, 0.513776, 14.584296], [7.325735, 5.4127, 14.558319], [4.672347, 0.435197, 14.568371], [2.297332, 7.797931, 14.54067], [4.746952, 5.423247, 14.394209], [3.521055, 1.679056, 16.387406], [6.021795, -0.798216, 16.246587], [3.524682, 6.624872, 16.256985], [5.986764, 4.181352, 16.251902], [5.983657, 6.628103, 16.258501], [4.75403, 3.025225, -0.000491], [4.71655, 5.483964, 0.007111], [2.19699, 0.492754, -0.001879], [7.190195, 5.493649, 0.015732], [4.743097, 0.478573, -0.001458], [5.938756, 4.252207, 1.793483], [5.94305, 6.686028, 1.790288], [3.477259, 1.754894, 1.660797], [5.971906, -0.705749, 1.794148], [3.499218, 6.715665, 1.794641], [7.292729, 5.493985, 3.487592], [4.646671, 0.52456, 3.478863], [4.703684, 2.923501, 3.475363], [4.721963, 5.484635, 3.659615], [2.246965, 0.588587, 3.479492], [5.541163, 0.20888, 12.477974], [5.029896, 3.790537, 12.489489], [1.935123, -0.301836, 12.491896], [3.923476, -1.670375, 12.496521], [8.463391, 4.210466, 12.650385], [4.737909, 5.475851, 10.693273], [6.736655, 3.995701, 10.801515], [3.723013, 0.026925, 10.793301], [5.734975, -1.502496, 10.798921], [5.207418, 1.983219, 10.789855], [4.00493, -1.717176, 9.020522], [8.456725, 4.233562, 9.021642], [5.457424, 0.245592, 9.022348], [4.992147, 3.717404, 9.021841], [1.985854, -0.217575, 9.021226], [5.734403, -1.498416, 7.247782], [7.693101, -2.979784, 7.249372], [4.730766, 5.477074, 7.350359], [6.737109, 3.995958, 7.248842], [3.72002, 0.032751, 7.246641], [5.042623, 3.792896, 5.55113], [1.935708, -0.29114, 5.555944], [3.91421, -1.675932, 5.563073], [8.455631, 4.236484, 5.389984], [5.52929, 0.197858, 5.553686]]}}], "run_times": ["r²SCAN equation of state in the DFT code (1 atoms): 20 s on 16 vCPUs (Intel Xeon).", "vibrations with the learned potential PET-OMat (108 atoms): 93 s on 16 vCPUs (AMD EPYC).", "search for sites, and vibrations, with the learned potential PET-OMat, 4 runs (88 to 108 atoms): 111 to 248 s each on 16 vCPUs (AMD EPYC, Intel Xeon).", "r²SCAN relaxation, 2 runs (108 atoms): 507 to 1,036 s each on 16 vCPUs (AMD EPYC).", "search for the boundary's structure with the learned potential PET-OMat, 3 runs (88 to 100 atoms): 51 to 63 s each on 16 vCPUs (AMD EPYC).", "r²SCAN relaxation, 13 runs (88 to 100 atoms): 666 to 7,570 s each on 60 vCPUs (AMD EPYC, Intel Xeon)."]}